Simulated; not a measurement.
{"material": "Be in Cu at 400 K", "family": "solutes at the grain boundaries of a chip's metals", "design": {"metal": "Cu", "solute": "Be", "kelvin": 400}, "subject": "A solute's segregation to high-angle grain boundaries of a metal", "method": "The DFT code: r²SCAN with PAW at 420 eV and Gaussian smearing of 0.2 eV, extrapolated to none, with spin where the host is Ni, and a starting spin on solutes that may keep one. One solute lies in a cube of 108 atoms, or at one of three high-angle boundaries in a periodic bicrystal of 88 to 100. The learned potential PET-OMat (or PET-MAD, for O and F in Ni) picks up to four sites at each, and DFT relaxes them. The boundaries' widths, the harmonic vibrations and the thermal expansion come from such a potential. White and Coghlan's isotherm combines the sites. Each energy is corrected, from DFT's stress, for the strain that the cell would release if the grain could swell or the boundary widen. The boundary's stiffness is the potential's.", "check_against_measurements": {"summary": "Fourteen pairs, eleven in Cu or Ni and one each in Al, Pt and Nb, were compared with tracer diffusion, Auger spectra, microanalysis and boundary energies (among them Divinski and co-workers' on Ag, Bi, Ge and Ni in Cu), whose methods can differ by 0.3 eV, and by 0.9 for Fe in Cu. The change between two solutes, which was tested only in Cu and Ni, was 0.28 eV off, against 0.46 for predicting no change (in Cu alone, 0.27 against 0.34), with 17 of 18 large changes in the right direction, and our values were on average 0.2 eV too strong, and up to 0.5, or 0.7 for Co in Nb, a metal that isn't offered because one of our boundaries in it is unsound. The measured values were about 0.6 of ours, so the error grows with the strength, and none stronger than −1.1 eV was checked outside Fe. In Fe, which isn't offered, ten pairs did worse than predicting no change (0.55 against 0.35). Six more pairs, whose measurements are probably only bounds, came out 0.2 to 0.7 eV stronger than those, and nothing checks a solute in Ag, the deepest site or the added volume. The clean boundaries' energies, which the reports print, failed a check against hot metals (0.92 J/m² in Cu, against 0.63).", "properties": {"free energy of segregation to the boundaries": {"bar": "missed, with an error in a change of 0.28 eV on the fourteen pairs that we picked after seeing the measurements and before calculating, which is just at the bar and beats the 0.46 of predicting no change, and of 0.47 eV, with 12 of 18 large changes in the right direction, under the rules as first written, where predicting no change gives 0.39", "least_change_taken_as_resolved": "0.55 eV"}}, "failed": {"a clean boundary's energy": "an error in a change of 0.60 in the logarithm, against a bar of 0.30 and 0.50 for predicting no change"}}, "limits": "Three ordered boundaries stand for a polycrystal's. The sites fill independently, so solutes neither attract nor repel one another, beyond their own images 7 to 10 Å away. Whether the solute would dissolve or precipitate isn't tested. A site is set aside if the boundary rebuilds around it and stays so without the solute. In the small cell one grain can slide about 1 Å towards a solute. Such sites are kept, and their number is rough. A solute with no preference comes out near −0.05 eV, since the sites that are counted can make several monolayers. A solute with spin starts from one state in each cell, and no lower one is sought. In test cells of non-magnetic metals, of which only Cu's had a grain boundary, other starts lowered none by more than 0.13 eV, except Co in Au (0.7 eV).", "values": [{"property": "volume that one dissolved atom adds", "value": -2.802, "unit": "Å³"}, {"property": "free energy of segregation to the boundaries", "value": -0.413, "unit": "eV"}, {"property": "segregation energy at the deepest site that was calculated", "value": -0.595, "unit": "eV"}], "free_energy_of_segregation_eV_by_kelvin": {"400": -0.413, "500": -0.411, "600": -0.409, "700": -0.409, "800": -0.411, "900": -0.416}, "report": "Cu is fcc here, with a = 3.577 Å and a bulk modulus of 163 GPa.\nIn the grain, Be (in place of one Cu, 12 neighbours at 2.49 Å and the next at 3.58) changes the volume by -2.80 Å³, or -24% of one Cu atom's. The learned potential PET-OMat relaxed that cell, and r²SCAN's forces on it were too small to ask for a further step.\nThe energy to move one Be from the grain to each site, without vibrations, so that a negative one attracts it. The learned potential PET-OMat picked and first relaxed these sites, and r²SCAN in the DFT code relaxed them further wherever its forces asked for that. A site's number names a place in that clean boundary, and is the same for every solute in this metal. Its count can take in other sites that are nearly alike.\n  Σ5(210) tilt, clean 1.04 J/m² at 0 K:\n    -0.60 eV, counted as 7.0 sites/nm² (interstitial, with the grains slid, 9 neighbours at 2.15–2.46 Å and the next at 2.91)\n    -0.42 eV, counted as 14.0 sites/nm² (in place of one Cu, 0.5 Å from site 1, with like sites only 2.27 Å apart, 9 neighbours at 2.21–2.35 Å and the next at 3.15)\n    -0.14 eV, counted as 14.0 sites/nm² (interstitial, 10 neighbours at 2.11–2.58 Å and the next at 3.04)\n  Σ9(221) tilt, clean 0.86 J/m² at 0 K:\n    -0.22 eV, counted as 5.2 sites/nm² (in place of one Cu, 0.1 Å from site 1, with like sites only 2.53 Å apart, 10 neighbours at 2.24–2.52 Å and the next at 3.46)\n    -0.18 eV, counted as 5.2 sites/nm² (in place of one Cu, 0.1 Å from site 2, with like sites only 2.53 Å apart, 10 neighbours at 2.26–2.52 Å and the next at 3.49)\n    -0.11 eV, counted as 10.4 sites/nm² (interstitial, with like sites only 2.52 Å apart, 8 neighbours at 2.08–2.27 Å and the next at 3.13)\n    Sites set aside, since the metal stayed rebuilt in the potential once the solute was gone: 1.\n  Σ5(100) twist, clean 0.87 J/m² at 0 K:\n    -0.19 eV, counted as 12.5 sites/nm² (interstitial, with like sites only 2.44 Å apart, 10 neighbours at 2.13–2.71 Å and the next at 3.72)\n    -0.12 eV, counted as 25.0 sites/nm² (in place of one Cu, 0.4 Å from site 1, with like sites only 2.35 Å apart, 9 neighbours at 2.28–2.39 Å and the next at 3.13)\n    -0.00 eV, counted as 25.0 sites/nm² (interstitial, with like sites only 2.25 Å apart, 9 neighbours at 2.09–2.43 Å and the next at 3.08)\nTo the three boundaries together, at 400 K and a quarter of a monolayer, the free energy of segregation is -0.41 eV. It would be -0.39 without the vibrations and thermal expansion, which are the learned potential's, on the structures that it relaxed.\nThe isotherm gives every solute a lone atom's energy, even on neighbouring sites. If only every second one could fill where like sites are marked as close, and no site but those listed, the free energy would be -0.36 eV.", "cells": [{"cell": "clean grain", "dft_version": "0.2.0", "k_mesh": [6, 6, 6], "energy_eV": -716173.368090774, "stress_GPa": [[-0.0239, 0.0, -0.0], [0.0, -0.0239, -0.0], [-0.0, -0.0, -0.0239]], "total_site_moment_bohr_magnetons": 0.0, "start_made_by": "the ideal lattice", "start_angstrom": {"symbols": ["Cu", "Cu", "Cu", "Cu", "Cu", "Cu", "Cu", "Cu", "Cu", "Cu", "Cu", "Cu", "Cu", "Cu", "Cu", "Cu", "Cu", "Cu", "Cu", "Cu", "Cu", "Cu", "Cu", "Cu", "Cu", "Cu", "Cu", "Cu", "Cu", "Cu", "Cu", "Cu", "Cu", "Cu", "Cu", "Cu", "Cu", "Cu", "Cu", "Cu", "Cu", "Cu", "Cu", "Cu", "Cu", "Cu", "Cu", "Cu", "Cu", "Cu", "Cu", "Cu", "Cu", "Cu", "Cu", "Cu", "Cu", "Cu", "Cu", "Cu", "Cu", "Cu", "Cu", "Cu", "Cu", "Cu", "Cu", "Cu", "Cu", "Cu", "Cu", "Cu", "Cu", "Cu", "Cu", "Cu", "Cu", "Cu", "Cu", "Cu", "Cu", "Cu", "Cu", "Cu", "Cu", "Cu", "Cu", "Cu", "Cu", "Cu", "Cu", "Cu", "Cu", "Cu", "Cu", "Cu", "Cu", "Cu", "Cu", "Cu", "Cu", "Cu", "Cu", "Cu", "Cu", "Cu", "Cu", "Cu"], "cell": [[10.7304, 0.0, 0.0], [0.0, 10.7304, 0.0], [0.0, 0.0, 10.7304]], "positions": [[0.0, 0.0, 0.0], [0.0, 1.7884, 1.7884], [1.7884, 0.0, 1.7884], [1.7884, 1.7884, 0.0], [0.0, 0.0, 3.5768], [0.0, 1.7884, 5.3652], [1.7884, 0.0, 5.3652], [1.7884, 1.7884, 3.5768], [0.0, 0.0, 7.1536], [0.0, 1.7884, 8.942], [1.7884, 0.0, 8.942], [1.7884, 1.7884, 7.1536], [0.0, 3.5768, 0.0], [0.0, 5.3652, 1.7884], [1.7884, 3.5768, 1.7884], [1.7884, 5.3652, 0.0], [0.0, 3.5768, 3.5768], [0.0, 5.3652, 5.3652], [1.7884, 3.5768, 5.3652], [1.7884, 5.3652, 3.5768], [0.0, 3.5768, 7.1536], [0.0, 5.3652, 8.942], [1.7884, 3.5768, 8.942], [1.7884, 5.3652, 7.1536], [0.0, 7.1536, 0.0], [0.0, 8.942, 1.7884], [1.7884, 7.1536, 1.7884], [1.7884, 8.942, 0.0], [0.0, 7.1536, 3.5768], [0.0, 8.942, 5.3652], [1.7884, 7.1536, 5.3652], [1.7884, 8.942, 3.5768], [0.0, 7.1536, 7.1536], [0.0, 8.942, 8.942], [1.7884, 7.1536, 8.942], [1.7884, 8.942, 7.1536], [3.5768, 0.0, 0.0], [3.5768, 1.7884, 1.7884], [5.3652, 0.0, 1.7884], [5.3652, 1.7884, 0.0], [3.5768, 0.0, 3.5768], [3.5768, 1.7884, 5.3652], [5.3652, 0.0, 5.3652], [5.3652, 1.7884, 3.5768], [3.5768, 0.0, 7.1536], [3.5768, 1.7884, 8.942], [5.3652, 0.0, 8.942], [5.3652, 1.7884, 7.1536], [3.5768, 3.5768, 0.0], [3.5768, 5.3652, 1.7884], [5.3652, 3.5768, 1.7884], [5.3652, 5.3652, 0.0], [3.5768, 3.5768, 3.5768], [3.5768, 5.3652, 5.3652], [5.3652, 3.5768, 5.3652], [5.3652, 5.3652, 3.5768], [3.5768, 3.5768, 7.1536], [3.5768, 5.3652, 8.942], [5.3652, 3.5768, 8.942], [5.3652, 5.3652, 7.1536], [3.5768, 7.1536, 0.0], [3.5768, 8.942, 1.7884], [5.3652, 7.1536, 1.7884], [5.3652, 8.942, 0.0], [3.5768, 7.1536, 3.5768], [3.5768, 8.942, 5.3652], [5.3652, 7.1536, 5.3652], [5.3652, 8.942, 3.5768], [3.5768, 7.1536, 7.1536], [3.5768, 8.942, 8.942], [5.3652, 7.1536, 8.942], [5.3652, 8.942, 7.1536], [7.1536, 0.0, 0.0], [7.1536, 1.7884, 1.7884], [8.942, 0.0, 1.7884], [8.942, 1.7884, 0.0], [7.1536, 0.0, 3.5768], [7.1536, 1.7884, 5.3652], [8.942, 0.0, 5.3652], [8.942, 1.7884, 3.5768], [7.1536, 0.0, 7.1536], [7.1536, 1.7884, 8.942], [8.942, 0.0, 8.942], [8.942, 1.7884, 7.1536], [7.1536, 3.5768, 0.0], [7.1536, 5.3652, 1.7884], [8.942, 3.5768, 1.7884], [8.942, 5.3652, 0.0], [7.1536, 3.5768, 3.5768], [7.1536, 5.3652, 5.3652], [8.942, 3.5768, 5.3652], [8.942, 5.3652, 3.5768], [7.1536, 3.5768, 7.1536], [7.1536, 5.3652, 8.942], [8.942, 3.5768, 8.942], [8.942, 5.3652, 7.1536], [7.1536, 7.1536, 0.0], [7.1536, 8.942, 1.7884], [8.942, 7.1536, 1.7884], [8.942, 8.942, 0.0], [7.1536, 7.1536, 3.5768], [7.1536, 8.942, 5.3652], [8.942, 7.1536, 5.3652], [8.942, 8.942, 3.5768], [7.1536, 7.1536, 7.1536], [7.1536, 8.942, 8.942], [8.942, 7.1536, 8.942], [8.942, 8.942, 7.1536]]}, "relaxed_by_dft_angstrom": {"symbols": ["Cu", "Cu", "Cu", "Cu", "Cu", "Cu", "Cu", "Cu", "Cu", "Cu", "Cu", "Cu", "Cu", "Cu", "Cu", "Cu", "Cu", "Cu", "Cu", "Cu", "Cu", "Cu", "Cu", "Cu", "Cu", "Cu", "Cu", "Cu", "Cu", "Cu", "Cu", "Cu", "Cu", "Cu", "Cu", "Cu", "Cu", "Cu", "Cu", "Cu", "Cu", "Cu", "Cu", "Cu", "Cu", "Cu", "Cu", "Cu", "Cu", "Cu", "Cu", "Cu", "Cu", "Cu", "Cu", "Cu", "Cu", "Cu", "Cu", "Cu", "Cu", "Cu", "Cu", "Cu", "Cu", "Cu", "Cu", "Cu", "Cu", "Cu", "Cu", "Cu", "Cu", "Cu", "Cu", "Cu", "Cu", "Cu", "Cu", "Cu", "Cu", "Cu", "Cu", "Cu", "Cu", "Cu", "Cu", "Cu", "Cu", "Cu", "Cu", "Cu", "Cu", "Cu", "Cu", "Cu", "Cu", "Cu", "Cu", "Cu", "Cu", "Cu", "Cu", "Cu", "Cu", "Cu", "Cu", "Cu"], "cell": [[10.7304, 0.0, 0.0], [0.0, 10.7304, 0.0], [0.0, 0.0, 10.7304]], "positions": [[-0.0, -0.0, -0.0], [-0.0, 1.7884, 1.7884], [1.7884, -0.0, 1.7884], [1.7884, 1.7884, -0.0], [-0.0, -0.0, 3.5768], [-0.0, 1.7884, 5.3652], [1.7884, -0.0, 5.3652], [1.7884, 1.7884, 3.5768], [-0.0, -0.0, 7.1536], [-0.0, 1.7884, 8.942], [1.7884, -0.0, 8.942], [1.7884, 1.7884, 7.1536], [-0.0, 3.5768, -0.0], [-0.0, 5.3652, 1.7884], [1.7884, 3.5768, 1.7884], [1.7884, 5.3652, -0.0], [-0.0, 3.5768, 3.5768], [-0.0, 5.3652, 5.3652], [1.7884, 3.5768, 5.3652], [1.7884, 5.3652, 3.5768], [-0.0, 3.5768, 7.1536], [-0.0, 5.3652, 8.942], [1.7884, 3.5768, 8.942], [1.7884, 5.3652, 7.1536], [-0.0, 7.1536, -0.0], [-0.0, 8.942, 1.7884], [1.7884, 7.1536, 1.7884], [1.7884, 8.942, -0.0], [-0.0, 7.1536, 3.5768], [-0.0, 8.942, 5.3652], [1.7884, 7.1536, 5.3652], [1.7884, 8.942, 3.5768], [-0.0, 7.1536, 7.1536], [-0.0, 8.942, 8.942], [1.7884, 7.1536, 8.942], [1.7884, 8.942, 7.1536], [3.5768, -0.0, -0.0], [3.5768, 1.7884, 1.7884], [5.3652, -0.0, 1.7884], [5.3652, 1.7884, -0.0], [3.5768, -0.0, 3.5768], [3.5768, 1.7884, 5.3652], [5.3652, -0.0, 5.3652], [5.3652, 1.7884, 3.5768], [3.5768, -0.0, 7.1536], [3.5768, 1.7884, 8.942], [5.3652, -0.0, 8.942], [5.3652, 1.7884, 7.1536], [3.5768, 3.5768, -0.0], [3.5768, 5.3652, 1.7884], [5.3652, 3.5768, 1.7884], [5.3652, 5.3652, -0.0], [3.5768, 3.5768, 3.5768], [3.5768, 5.3652, 5.3652], [5.3652, 3.5768, 5.3652], [5.3652, 5.3652, 3.5768], [3.5768, 3.5768, 7.1536], [3.5768, 5.3652, 8.942], [5.3652, 3.5768, 8.942], [5.3652, 5.3652, 7.1536], [3.5768, 7.1536, -0.0], [3.5768, 8.942, 1.7884], [5.3652, 7.1536, 1.7884], [5.3652, 8.942, -0.0], [3.5768, 7.1536, 3.5768], [3.5768, 8.942, 5.3652], [5.3652, 7.1536, 5.3652], [5.3652, 8.942, 3.5768], [3.5768, 7.1536, 7.1536], [3.5768, 8.942, 8.942], [5.3652, 7.1536, 8.942], [5.3652, 8.942, 7.1536], [7.1536, -0.0, -0.0], [7.1536, 1.7884, 1.7884], [8.942, -0.0, 1.7884], [8.942, 1.7884, -0.0], [7.1536, -0.0, 3.5768], [7.1536, 1.7884, 5.3652], [8.942, -0.0, 5.3652], [8.942, 1.7884, 3.5768], [7.1536, -0.0, 7.1536], [7.1536, 1.7884, 8.942], [8.942, -0.0, 8.942], [8.942, 1.7884, 7.1536], [7.1536, 3.5768, -0.0], [7.1536, 5.3652, 1.7884], [8.942, 3.5768, 1.7884], [8.942, 5.3652, -0.0], [7.1536, 3.5768, 3.5768], [7.1536, 5.3652, 5.3652], [8.942, 3.5768, 5.3652], [8.942, 5.3652, 3.5768], [7.1536, 3.5768, 7.1536], [7.1536, 5.3652, 8.942], [8.942, 3.5768, 8.942], [8.942, 5.3652, 7.1536], [7.1536, 7.1536, -0.0], [7.1536, 8.942, 1.7884], [8.942, 7.1536, 1.7884], [8.942, 8.942, -0.0], [7.1536, 7.1536, 3.5768], [7.1536, 8.942, 5.3652], [8.942, 7.1536, 5.3652], [8.942, 8.942, 3.5768], [7.1536, 7.1536, 7.1536], [7.1536, 8.942, 8.942], [8.942, 7.1536, 8.942], [8.942, 8.942, 7.1536]]}}, {"cell": "grain with one Be", "site": "in place of one Cu, 12 neighbours at 2.49 Å and the next at 3.58", "energy_from_the_grain_eV": 0.0, "k_mesh": [6, 6, 6], "energy_eV": -709635.4374406333, "stress_GPa": [[0.3462, 0.0, -0.0], [0.0, 0.3462, -0.0], [-0.0, -0.0, 0.3462]], "total_site_moment_bohr_magnetons": 0.0, "start_made_by": "relaxation in the learned potential PET-OMat", "start_angstrom": {"symbols": ["Be", "Cu", "Cu", "Cu", "Cu", "Cu", "Cu", "Cu", "Cu", "Cu", "Cu", "Cu", "Cu", "Cu", "Cu", "Cu", "Cu", "Cu", "Cu", "Cu", "Cu", "Cu", "Cu", "Cu", "Cu", "Cu", "Cu", "Cu", "Cu", "Cu", "Cu", "Cu", "Cu", "Cu", "Cu", "Cu", "Cu", "Cu", "Cu", "Cu", "Cu", "Cu", "Cu", "Cu", "Cu", "Cu", "Cu", "Cu", "Cu", "Cu", "Cu", "Cu", "Cu", "Cu", "Cu", "Cu", "Cu", "Cu", "Cu", "Cu", "Cu", "Cu", "Cu", "Cu", "Cu", "Cu", "Cu", "Cu", "Cu", "Cu", "Cu", "Cu", "Cu", "Cu", "Cu", "Cu", "Cu", "Cu", "Cu", "Cu", "Cu", "Cu", "Cu", "Cu", "Cu", "Cu", "Cu", "Cu", "Cu", "Cu", "Cu", "Cu", "Cu", "Cu", "Cu", "Cu", "Cu", "Cu", "Cu", "Cu", "Cu", "Cu", "Cu", "Cu", "Cu", "Cu", "Cu", "Cu"], "cell": [[10.7304, 0.0, 0.0], [0.0, 10.7304, 0.0], [0.0, 0.0, 10.7304]], "positions": [[0.001142, 0.002503, 0.005775], [0.001142, 1.763243, 1.766515], [1.761882, 0.002503, 1.766515], [1.761882, 1.763243, 0.005775], [0.001142, 0.002503, 3.585762], [0.001142, 1.791004, 5.370975], [1.789642, 0.002503, 5.370975], [1.786181, 1.787542, 3.576519], [0.001142, 0.002503, 7.156188], [0.001142, 1.763243, 8.975435], [1.761882, 0.002503, 8.975435], [1.786181, 1.787542, 7.165431], [0.001142, 3.58249, 0.005775], [0.001142, 5.367703, 1.794276], [1.786181, 3.573247, 1.790814], [1.789642, 5.367703, 0.005775], [0.001142, 3.573068, 3.57634], [0.001142, 5.367703, 5.370975], [1.787647, 3.577325, 5.370975], [1.787647, 5.367703, 3.580597], [0.001142, 3.573068, 7.16561], [0.001142, 5.367703, 8.947674], [1.786181, 3.573247, 8.951136], [1.787647, 5.367703, 7.161353], [0.001142, 7.152917, 0.005775], [0.001142, 8.972163, 1.766515], [1.786181, 7.162159, 1.790814], [1.761882, 8.972163, 0.005775], [0.001142, 7.162338, 3.57634], [0.001142, 8.944403, 5.370975], [1.787647, 7.158082, 5.370975], [1.786181, 8.947864, 3.576519], [0.001142, 7.162338, 7.16561], [0.001142, 8.972163, 8.975435], [1.786181, 7.162159, 8.951136], [1.786181, 8.947864, 7.165431], [3.581128, 0.002503, 0.005775], [3.571886, 1.787542, 1.790814], [5.366342, 0.002503, 1.794276], [5.366342, 1.791004, 0.005775], [3.571706, 0.002503, 3.57634], [3.575963, 1.789009, 5.370975], [5.366342, 0.002503, 5.370975], [5.366342, 1.789009, 3.580597], [3.571706, 0.002503, 7.16561], [3.571886, 1.787542, 8.951136], [5.366342, 0.002503, 8.947674], [5.366342, 1.789009, 7.161353], [3.571706, 3.573068, 0.005775], [3.575963, 5.367703, 1.792281], [5.366342, 3.577325, 1.792281], [5.366342, 5.367703, 0.005775], [3.576288, 3.57765, 3.580921], [3.576512, 5.367703, 5.370975], [5.366342, 3.577873, 5.370975], [5.366342, 5.367703, 3.581145], [3.576288, 3.57765, 7.161029], [3.575963, 5.367703, 8.949669], [5.366342, 3.577325, 8.949669], [5.366342, 5.367703, 7.160805], [3.571706, 7.162338, 0.005775], [3.571886, 8.947864, 1.790814], [5.366342, 7.158082, 1.792281], [5.366342, 8.944403, 0.005775], [3.576288, 7.157757, 3.580921], [3.575963, 8.946398, 5.370975], [5.366342, 7.157533, 5.370975], [5.366342, 8.946398, 3.580597], [3.576288, 7.157757, 7.161029], [3.571886, 8.947864, 8.951136], [5.366342, 7.158082, 8.949669], [5.366342, 8.946398, 7.161353], [7.151555, 0.002503, 0.005775], [7.160797, 1.787542, 1.790814], [8.970802, 0.002503, 1.766515], [8.970802, 1.763243, 0.005775], [7.160977, 0.002503, 3.57634], [7.15672, 1.789009, 5.370975], [8.943041, 0.002503, 5.370975], [8.946503, 1.787542, 3.576519], [7.160977, 0.002503, 7.16561], [7.160797, 1.787542, 8.951136], [8.970802, 0.002503, 8.975435], [8.946503, 1.787542, 7.165431], [7.160977, 3.573068, 0.005775], [7.15672, 5.367703, 1.792281], [8.946503, 3.573247, 1.790814], [8.943041, 5.367703, 0.005775], [7.156395, 3.57765, 3.580921], [7.156171, 5.367703, 5.370975], [8.945036, 3.577325, 5.370975], [8.945036, 5.367703, 3.580597], [7.156395, 3.57765, 7.161029], [7.15672, 5.367703, 8.949669], [8.946503, 3.573247, 8.951136], [8.945036, 5.367703, 7.161353], [7.160977, 7.162338, 0.005775], [7.160797, 8.947864, 1.790814], [8.946503, 7.162159, 1.790814], [8.970802, 8.972163, 0.005775], [7.156395, 7.157757, 3.580921], [7.15672, 8.946398, 5.370975], [8.945036, 7.158082, 5.370975], [8.946503, 8.947864, 3.576519], [7.156395, 7.157757, 7.161029], [7.160797, 8.947864, 8.951136], [8.946503, 7.162159, 8.951136], [8.946503, 8.947864, 7.165431]]}, "relaxed_by_dft_angstrom": {"symbols": ["Be", "Cu", "Cu", "Cu", "Cu", "Cu", "Cu", "Cu", "Cu", "Cu", "Cu", "Cu", "Cu", "Cu", "Cu", "Cu", "Cu", "Cu", "Cu", "Cu", "Cu", "Cu", "Cu", "Cu", "Cu", "Cu", "Cu", "Cu", "Cu", "Cu", "Cu", "Cu", "Cu", "Cu", "Cu", "Cu", "Cu", "Cu", "Cu", "Cu", "Cu", "Cu", "Cu", "Cu", "Cu", "Cu", "Cu", "Cu", "Cu", "Cu", "Cu", "Cu", "Cu", "Cu", "Cu", "Cu", "Cu", "Cu", "Cu", "Cu", "Cu", "Cu", "Cu", "Cu", "Cu", "Cu", "Cu", "Cu", "Cu", "Cu", "Cu", "Cu", "Cu", "Cu", "Cu", "Cu", "Cu", "Cu", "Cu", "Cu", "Cu", "Cu", "Cu", "Cu", "Cu", "Cu", "Cu", "Cu", "Cu", "Cu", "Cu", "Cu", "Cu", "Cu", "Cu", "Cu", "Cu", "Cu", "Cu", "Cu", "Cu", "Cu", "Cu", "Cu", "Cu", "Cu", "Cu", "Cu"], "cell": [[10.7304, 0.0, 0.0], [0.0, 10.7304, 0.0], [0.0, 0.0, 10.7304]], "positions": [[0.001142, 0.002503, 0.005775], [0.001142, 1.763243, 1.766515], [1.761882, 0.002503, 1.766515], [1.761882, 1.763243, 0.005775], [0.001142, 0.002503, 3.585762], [0.001142, 1.791004, 5.370975], [1.789642, 0.002503, 5.370975], [1.786181, 1.787542, 3.576519], [0.001142, 0.002503, 7.156188], [0.001142, 1.763243, 8.975435], [1.761882, 0.002503, 8.975435], [1.786181, 1.787542, 7.165431], [0.001142, 3.58249, 0.005775], [0.001142, 5.367703, 1.794276], [1.786181, 3.573247, 1.790814], [1.789642, 5.367703, 0.005775], [0.001142, 3.573068, 3.57634], [0.001142, 5.367703, 5.370975], [1.787647, 3.577325, 5.370975], [1.787647, 5.367703, 3.580597], [0.001142, 3.573068, 7.16561], [0.001142, 5.367703, 8.947674], [1.786181, 3.573247, 8.951136], [1.787647, 5.367703, 7.161353], [0.001142, 7.152916, 0.005775], [0.001142, 8.972163, 1.766515], [1.786181, 7.162159, 1.790814], [1.761882, 8.972163, 0.005775], [0.001142, 7.162338, 3.57634], [0.001142, 8.944402, 5.370975], [1.787647, 7.158081, 5.370975], [1.786181, 8.947864, 3.576519], [0.001142, 7.162338, 7.16561], [0.001142, 8.972163, 8.975435], [1.786181, 7.162159, 8.951136], [1.786181, 8.947864, 7.165431], [3.581128, 0.002503, 0.005775], [3.571886, 1.787542, 1.790814], [5.366342, 0.002503, 1.794276], [5.366342, 1.791004, 0.005775], [3.571707, 0.002503, 3.57634], [3.575963, 1.789009, 5.370975], [5.366342, 0.002503, 5.370975], [5.366342, 1.789009, 3.580597], [3.571707, 0.002503, 7.16561], [3.571886, 1.787542, 8.951136], [5.366342, 0.002503, 8.947674], [5.366342, 1.789009, 7.161353], [3.571707, 3.573068, 0.005775], [3.575963, 5.367703, 1.792281], [5.366342, 3.577325, 1.792281], [5.366342, 5.367703, 0.005775], [3.576288, 3.577649, 3.580921], [3.576512, 5.367703, 5.370975], [5.366342, 3.577873, 5.370975], [5.366342, 5.367703, 3.581145], [3.576288, 3.577649, 7.161029], [3.575963, 5.367703, 8.949669], [5.366342, 3.577325, 8.949669], [5.366342, 5.367703, 7.160805], [3.571707, 7.162338, 0.005775], [3.571886, 8.947864, 1.790814], [5.366342, 7.158081, 1.792281], [5.366342, 8.944402, 0.005775], [3.576288, 7.157757, 3.580921], [3.575963, 8.946397, 5.370975], [5.366342, 7.157533, 5.370975], [5.366342, 8.946397, 3.580597], [3.576288, 7.157757, 7.161029], [3.571886, 8.947864, 8.951136], [5.366342, 7.158081, 8.949669], [5.366342, 8.946397, 7.161353], [7.151555, 0.002503, 0.005775], [7.160798, 1.787542, 1.790814], [8.970802, 0.002503, 1.766515], [8.970802, 1.763243, 0.005775], [7.160977, 0.002503, 3.57634], [7.15672, 1.789009, 5.370975], [8.943041, 0.002503, 5.370975], [8.946503, 1.787542, 3.576519], [7.160977, 0.002503, 7.16561], [7.160798, 1.787542, 8.951136], [8.970802, 0.002503, 8.975435], [8.946503, 1.787542, 7.165431], [7.160977, 3.573068, 0.005775], [7.15672, 5.367703, 1.792281], [8.946503, 3.573247, 1.790814], [8.943041, 5.367703, 0.005775], [7.156395, 3.577649, 3.580921], [7.156172, 5.367703, 5.370975], [8.945036, 3.577325, 5.370975], [8.945036, 5.367703, 3.580597], [7.156395, 3.577649, 7.161029], [7.15672, 5.367703, 8.949669], [8.946503, 3.573247, 8.951136], [8.945036, 5.367703, 7.161353], [7.160977, 7.162338, 0.005775], [7.160798, 8.947864, 1.790814], [8.946503, 7.162159, 1.790814], [8.970802, 8.972163, 0.005775], [7.156395, 7.157757, 3.580921], [7.15672, 8.946397, 5.370975], [8.945036, 7.158081, 5.370975], [8.946503, 8.947864, 3.576519], [7.156395, 7.157757, 7.161029], [7.160798, 8.947864, 8.951136], [8.946503, 7.162159, 8.951136], [8.946503, 8.947864, 7.165431]]}}, {"cell": "clean Σ5(210) tilt boundary", "dft_version": "0.2.0", "k_mesh": [5, 4, 2], "energy_eV": -583541.2245810655, "stress_GPa": [[1.6863, 0.0022, -0.0422], [0.0022, 2.2322, -0.0148], [-0.0422, -0.0148, 0.4077]], "total_site_moment_bohr_magnetons": 0.0, "start_made_by": "relaxation in the learned potential PET-OMat", "start_angstrom": {"symbols": ["Cu", "Cu", "Cu", "Cu", "Cu", "Cu", "Cu", "Cu", "Cu", "Cu", "Cu", "Cu", "Cu", "Cu", "Cu", "Cu", "Cu", "Cu", "Cu", "Cu", "Cu", "Cu", "Cu", "Cu", "Cu", "Cu", "Cu", "Cu", "Cu", "Cu", "Cu", "Cu", "Cu", "Cu", "Cu", "Cu", "Cu", "Cu", "Cu", "Cu", "Cu", "Cu", "Cu", "Cu", "Cu", "Cu", "Cu", "Cu", "Cu", "Cu", "Cu", "Cu", "Cu", "Cu", "Cu", "Cu", "Cu", "Cu", "Cu", "Cu", "Cu", "Cu", "Cu", "Cu", "Cu", "Cu", "Cu", "Cu", "Cu", "Cu", "Cu", "Cu", "Cu", "Cu", "Cu", "Cu", "Cu", "Cu", "Cu", "Cu", "Cu", "Cu", "Cu", "Cu", "Cu", "Cu", "Cu", "Cu"], "cell": [[7.1536, 0.0, 0.0], [0.0, 7.997968, -0.0], [1.758593, 0.866447, 18.300013]], "positions": [[3.562939, 0.94351, 14.136372], [5.345896, 2.512504, 15.267033], [3.558247, 4.099285, 15.811182], [3.557075, 1.659672, 16.693875], [5.344671, 3.305756, 17.542357], [7.162472, 0.019972, 0.011272], [1.796867, 1.599619, 0.7802], [3.584463, 3.245703, 1.628682], [3.583291, 0.806091, 2.511375], [1.795642, 2.392871, 3.055524], [1.790199, 7.960849, 4.186185], [5.35631, 2.478692, 12.999108], [3.5673, 4.066663, 12.468196], [3.568505, 1.630725, 11.571535], [5.35801, 3.269943, 10.727348], [1.781552, 0.850951, 9.980081], [3.570769, 2.452688, 9.161279], [5.359986, 4.054424, 8.342476], [1.783528, 1.635432, 7.595209], [3.573033, 3.27465, 6.751022], [3.574239, 0.838712, 5.854361], [1.785228, 2.426683, 5.32345], [5.351339, 4.942494, 14.136372], [7.134296, 6.511488, 15.267033], [5.346647, 8.098268, 15.811182], [5.345475, 5.658656, 16.693875], [7.133071, 7.30474, 17.542357], [1.797272, 4.018956, 0.011272], [3.585267, 5.598603, 0.7802], [5.372863, 7.244687, 1.628682], [5.371691, 4.805074, 2.511375], [3.584042, 6.391855, 3.055524], [3.578599, 3.961865, 4.186185], [7.14471, 6.477676, 12.999108], [5.3557, 8.065647, 12.468196], [5.356905, 5.629709, 11.571535], [7.14641, 7.268927, 10.727348], [3.569952, 4.849935, 9.980081], [5.359169, 6.451671, 9.161279], [7.148386, 8.053408, 8.342476], [3.571928, 5.634416, 7.595209], [5.361433, 7.273634, 6.751022], [5.362639, 4.837696, 5.854361], [3.573628, 6.425667, 5.32345], [7.139739, 0.94351, 14.136372], [1.769096, 2.512504, 15.267033], [7.135047, 4.099285, 15.811182], [7.133875, 1.659672, 16.693875], [1.767871, 3.305756, 17.542357], [3.585672, 0.019972, 0.011272], [5.373667, 1.599619, 0.7802], [7.161263, 3.245703, 1.628682], [7.160091, 0.806091, 2.511375], [5.372442, 2.392871, 3.055524], [5.366999, 7.960849, 4.186185], [1.77951, 2.478692, 12.999108], [7.1441, 4.066663, 12.468196], [7.145305, 1.630725, 11.571535], [1.78121, 3.269943, 10.727348], [5.358352, 0.850951, 9.980081], [7.147569, 2.452688, 9.161279], [1.783186, 4.054424, 8.342476], [5.360328, 1.635432, 7.595209], [7.149833, 3.27465, 6.751022], [7.151039, 0.838712, 5.854361], [5.362028, 2.426683, 5.32345], [1.774539, 4.942494, 14.136372], [3.557496, 6.511488, 15.267033], [1.769847, 8.098268, 15.811182], [1.768675, 5.658656, 16.693875], [3.556271, 7.30474, 17.542357], [5.374072, 4.018956, 0.011272], [7.162067, 5.598603, 0.7802], [1.796063, 7.244687, 1.628682], [1.794891, 4.805074, 2.511375], [7.160842, 6.391855, 3.055524], [7.155399, 3.961865, 4.186185], [3.56791, 6.477676, 12.999108], [1.7789, 8.065647, 12.468196], [1.780105, 5.629709, 11.571535], [3.56961, 7.268927, 10.727348], [7.146752, 4.849935, 9.980081], [1.782369, 6.451671, 9.161279], [3.571586, 8.053408, 8.342476], [7.148728, 5.634416, 7.595209], [1.784633, 7.273634, 6.751022], [1.785839, 4.837696, 5.854361], [7.150428, 6.425667, 5.32345]]}, "relaxed_by_dft_angstrom": {"symbols": ["Cu", "Cu", "Cu", "Cu", "Cu", "Cu", "Cu", "Cu", "Cu", "Cu", "Cu", "Cu", "Cu", "Cu", "Cu", "Cu", "Cu", "Cu", "Cu", "Cu", "Cu", "Cu", "Cu", "Cu", "Cu", "Cu", "Cu", "Cu", "Cu", "Cu", "Cu", "Cu", "Cu", "Cu", "Cu", "Cu", "Cu", "Cu", "Cu", "Cu", "Cu", "Cu", "Cu", "Cu", "Cu", "Cu", "Cu", "Cu", "Cu", "Cu", "Cu", "Cu", "Cu", "Cu", "Cu", "Cu", "Cu", "Cu", "Cu", "Cu", "Cu", "Cu", "Cu", "Cu", "Cu", "Cu", "Cu", "Cu", "Cu", "Cu", "Cu", "Cu", "Cu", "Cu", "Cu", "Cu", "Cu", "Cu", "Cu", "Cu", "Cu", "Cu", "Cu", "Cu", "Cu", "Cu", "Cu", "Cu"], "cell": [[7.1536, 0.0, 0.0], [0.0, 7.997968, 0.0], [1.758593, 0.866447, 18.300013]], "positions": [[3.562939, 0.94351, 14.136372], [5.345896, 2.512504, 15.267033], [3.558247, 4.099284, 15.811182], [3.557075, 1.659672, 16.693875], [5.344671, 3.305756, 17.542357], [7.162473, 0.019972, 0.011272], [1.796867, 1.599619, 0.7802], [3.584463, 3.245703, 1.628682], [3.583291, 0.806091, 2.511375], [1.795642, 2.392871, 3.055524], [1.790199, 7.960849, 4.186185], [5.35631, 2.478692, 12.999108], [3.5673, 4.066663, 12.468196], [3.568505, 1.630725, 11.571535], [5.35801, 3.269943, 10.727348], [1.781552, 0.850951, 9.980081], [3.570769, 2.452687, 9.161279], [5.359986, 4.054424, 8.342476], [1.783528, 1.635432, 7.595209], [3.573033, 3.27465, 6.751022], [3.574239, 0.838712, 5.854361], [1.785228, 2.426683, 5.32345], [5.351339, 4.942494, 14.136372], [7.134296, 6.511488, 15.267033], [5.346647, 8.098268, 15.811182], [5.345475, 5.658656, 16.693875], [7.133071, 7.30474, 17.542357], [1.797273, 4.018956, 0.011272], [3.585267, 5.598603, 0.7802], [5.372863, 7.244687, 1.628682], [5.371691, 4.805075, 2.511375], [3.584042, 6.391855, 3.055524], [3.578599, 3.961865, 4.186185], [7.14471, 6.477676, 12.999108], [5.3557, 8.065647, 12.468196], [5.356905, 5.629709, 11.571535], [7.14641, 7.268927, 10.727348], [3.569952, 4.849935, 9.980081], [5.359169, 6.451672, 9.161279], [7.148386, 8.053408, 8.342476], [3.571928, 5.634416, 7.595209], [5.361433, 7.273634, 6.751022], [5.362639, 4.837696, 5.854361], [3.573628, 6.425667, 5.32345], [7.139739, 0.94351, 14.136372], [1.769096, 2.512504, 15.267033], [7.135047, 4.099284, 15.811182], [7.133875, 1.659672, 16.693875], [1.767871, 3.305756, 17.542357], [3.585673, 0.019972, 0.011272], [5.373667, 1.599619, 0.7802], [7.161263, 3.245703, 1.628682], [7.160091, 0.806091, 2.511375], [5.372442, 2.392871, 3.055524], [5.366999, 7.960849, 4.186185], [1.77951, 2.478692, 12.999108], [7.1441, 4.066663, 12.468196], [7.145305, 1.630725, 11.571535], [1.78121, 3.269943, 10.727348], [5.358352, 0.850951, 9.980081], [7.147569, 2.452687, 9.161279], [1.783186, 4.054424, 8.342476], [5.360328, 1.635432, 7.595209], [7.149833, 3.27465, 6.751022], [7.151039, 0.838712, 5.854361], [5.362028, 2.426683, 5.32345], [1.774539, 4.942494, 14.136372], [3.557496, 6.511488, 15.267033], [1.769847, 8.098268, 15.811182], [1.768675, 5.658656, 16.693875], [3.556271, 7.30474, 17.542357], [5.374073, 4.018956, 0.011272], [7.162067, 5.598603, 0.7802], [1.796063, 7.244687, 1.628682], [1.794891, 4.805075, 2.511375], [7.160842, 6.391855, 3.055524], [7.155399, 3.961865, 4.186185], [3.56791, 6.477676, 12.999108], [1.7789, 8.065647, 12.468196], [1.780105, 5.629709, 11.571535], [3.56961, 7.268927, 10.727348], [7.146752, 4.849935, 9.980081], [1.782369, 6.451672, 9.161279], [3.571586, 8.053408, 8.342476], [7.148728, 5.634416, 7.595209], [1.784633, 7.273634, 6.751022], [1.785839, 4.837696, 5.854361], [7.150428, 6.425667, 5.32345]]}}, {"cell": "Σ5(210) tilt boundary with one Be", "site": "interstitial, with the grains slid, 9 neighbours at 2.15–2.46 Å and the next at 2.91", "energy_from_the_grain_eV": -0.595, "k_mesh": [5, 4, 2], "energy_eV": -583635.099013932, "stress_GPa": [[1.1203, 0.0063, -0.0832], [0.0063, 1.373, 0.028], [-0.0832, 0.028, -0.8492]], "total_site_moment_bohr_magnetons": 0.0, "start_made_by": "relaxation in the learned potential PET-OMat", "start_angstrom": {"symbols": ["Cu", "Cu", "Cu", "Cu", "Cu", "Cu", "Cu", "Cu", "Cu", "Cu", "Cu", "Cu", "Cu", "Cu", "Cu", "Cu", "Cu", "Cu", "Cu", "Cu", "Cu", "Cu", "Cu", "Cu", "Cu", "Cu", "Cu", "Cu", "Cu", "Cu", "Cu", "Cu", "Cu", "Cu", "Cu", "Cu", "Cu", "Cu", "Cu", "Cu", "Cu", "Cu", "Cu", "Cu", "Cu", "Cu", "Cu", "Cu", "Cu", "Cu", "Cu", "Cu", "Cu", "Cu", "Cu", "Cu", "Cu", "Cu", "Cu", "Cu", "Cu", "Cu", "Cu", "Cu", "Cu", "Cu", "Cu", "Cu", "Cu", "Cu", "Cu", "Cu", "Cu", "Cu", "Cu", "Cu", "Cu", "Cu", "Cu", "Cu", "Cu", "Cu", "Cu", "Cu", "Cu", "Cu", "Cu", "Cu", "Be"], "cell": [[7.1536, 0.0, 0.0], [0.0, 7.997968, 0.0], [1.758593, 0.866447, 18.300013]], "positions": [[3.566307, 1.557011, 14.083966], [5.350057, 2.405255, 15.509223], [3.564247, 3.990944, 14.984123], [3.5566, 0.877022, 16.63738], [5.341396, 2.447425, 17.773911], [7.160085, -0.837537, -0.007589], [1.788712, 0.721955, 0.874288], [3.581534, 2.374392, 1.751082], [3.581436, -0.061316, 2.440138], [1.769237, 1.539462, 3.249858], [1.776327, 7.173044, 4.100839], [5.350502, 3.19974, 13.242268], [3.566833, 4.78068, 12.499453], [3.567579, 2.383068, 11.67363], [5.352108, 3.992049, 10.859535], [1.759825, 1.572607, 10.141121], [3.569493, 3.219963, 9.260109], [5.374986, 4.795324, 8.377043], [1.761, 2.375325, 7.850259], [3.574415, 4.01671, 6.698601], [3.579192, 0.714159, 4.798242], [1.754625, 2.351632, 5.538363], [5.353587, 5.552112, 14.093753], [7.140607, 6.398979, 15.512722], [5.351113, 7.988561, 14.999158], [5.347481, 4.869522, 16.648852], [7.132974, 6.435301, 17.771644], [1.797737, 3.164257, 0.020318], [3.583157, 4.727406, 0.898373], [5.374398, 6.367513, 1.730672], [5.36271, 3.961075, 2.516611], [3.580777, 5.541995, 3.285699], [3.579696, 3.194227, 4.145266], [7.142346, 7.19429, 13.256111], [5.357607, 8.77556, 12.517426], [5.358453, 6.375631, 11.696193], [7.144993, 7.982562, 10.88584], [3.568286, 5.572852, 10.112415], [5.370367, 7.196169, 9.29947], [7.147263, 8.773556, 8.39399], [3.5701, 6.377324, 7.841272], [5.292558, 7.978892, 6.694928], [5.379807, 4.770212, 5.01302], [3.579201, 6.357874, 5.556407], [7.139923, 1.557371, 14.092081], [1.777948, 2.404548, 15.500668], [7.139674, 3.989333, 14.986098], [7.138447, 0.879429, 16.637808], [1.764986, 2.450464, 17.761514], [3.584358, -0.842218, -0.021972], [5.376142, 0.722503, 0.874611], [7.158008, 2.383052, 1.727048], [7.157667, -0.047735, 2.48295], [5.391582, 1.539409, 3.250644], [5.382896, 7.172472, 4.100367], [1.78143, 3.20049, 13.239167], [7.142943, 4.777642, 12.500946], [7.143628, 2.389951, 11.694964], [1.784629, 3.992399, 10.859195], [5.377036, 1.572382, 10.141452], [7.147189, 3.219958, 9.285453], [1.765916, 4.795327, 8.376372], [5.381337, 2.376505, 7.852231], [7.151649, 3.921862, 6.696493], [7.154882, 0.74325, 4.990533], [5.401878, 2.350993, 5.540417], [1.775996, 5.550954, 14.094446], [3.564218, 6.396006, 15.519564], [1.775675, 7.987438, 14.995075], [1.771041, 4.868528, 16.648168], [3.550154, 6.435468, 17.776632], [5.369736, 3.164046, 0.018183], [7.158407, 4.725465, 0.900625], [1.788684, 6.368047, 1.732774], [1.799122, 3.961289, 2.516838], [7.157017, 5.542241, 3.283051], [7.155623, 3.201116, 4.105578], [3.565873, 7.190542, 13.268224], [1.77491, 8.776345, 12.517821], [1.775592, 6.375596, 11.696778], [3.567447, 7.969527, 10.925013], [7.145435, 5.572129, 10.115287], [1.767904, 7.19605, 9.298979], [3.569952, 8.737099, 8.579915], [7.146181, 6.397703, 7.830979], [1.856354, 7.977901, 6.694108], [1.777043, 4.770678, 5.012399], [7.156004, 6.365923, 5.569732], [3.575022, 1.746773, 6.681694]]}, "relaxed_by_dft_angstrom": {"symbols": ["Cu", "Cu", "Cu", "Cu", "Cu", "Cu", "Cu", "Cu", "Cu", "Cu", "Cu", "Cu", "Cu", "Cu", "Cu", "Cu", "Cu", "Cu", "Cu", "Cu", "Cu", "Cu", "Cu", "Cu", "Cu", "Cu", "Cu", "Cu", "Cu", "Cu", "Cu", "Cu", "Cu", "Cu", "Cu", "Cu", "Cu", "Cu", "Cu", "Cu", "Cu", "Cu", "Cu", "Cu", "Cu", "Cu", "Cu", "Cu", "Cu", "Cu", "Cu", "Cu", "Cu", "Cu", "Cu", "Cu", "Cu", "Cu", "Cu", "Cu", "Cu", "Cu", "Cu", "Cu", "Cu", "Cu", "Cu", "Cu", "Cu", "Cu", "Cu", "Cu", "Cu", "Cu", "Cu", "Cu", "Cu", "Cu", "Cu", "Cu", "Cu", "Cu", "Cu", "Cu", "Cu", "Cu", "Cu", "Cu", "Be"], "cell": [[7.1536, 0.0, 0.0], [0.0, 7.997968, 0.0], [1.758593, 0.866447, 18.300013]], "positions": [[3.566135, 1.555257, 14.087015], [5.350981, 2.403191, 15.510075], [3.564175, 3.985372, 14.970346], [3.55576, 0.866169, 16.636489], [5.341565, 2.439101, 17.771567], [7.160631, -0.845609, 0.004802], [1.78933, 0.718296, 0.871916], [3.581673, 2.370728, 1.752293], [3.581535, -0.060792, 2.43594], [1.769608, 1.542618, 3.24913], [1.777703, 7.174377, 4.098292], [5.350326, 3.197443, 13.23918], [3.56695, 4.780856, 12.499725], [3.567713, 2.382289, 11.671868], [5.348363, 3.994275, 10.856563], [1.75947, 1.575757, 10.143922], [3.569723, 3.219363, 9.253205], [5.371251, 4.799815, 8.387871], [1.753058, 2.379496, 7.852451], [3.573847, 4.027111, 6.700246], [3.578221, 0.717527, 4.787525], [1.74278, 2.35939, 5.540068], [5.354071, 5.550664, 14.095706], [7.140817, 6.394638, 15.515401], [5.35046, 7.983201, 14.991405], [5.348471, 4.857324, 16.649553], [7.134258, 6.425246, 17.770629], [1.798368, 3.157163, 0.0348], [3.582796, 4.725473, 0.897237], [5.372476, 6.364645, 1.729719], [5.358362, 3.962739, 2.51771], [3.580187, 5.544732, 3.288204], [3.579528, 3.192504, 4.154248], [7.142514, 7.190947, 13.256223], [5.357912, 8.774559, 12.521536], [5.357288, 6.376448, 11.696159], [7.144891, 7.982834, 10.886824], [3.568805, 5.576978, 10.110752], [5.370049, 7.198128, 9.297971], [7.147737, 8.772915, 8.412982], [3.56995, 6.382027, 7.839091], [5.29414, 7.991188, 6.694988], [5.377531, 4.778332, 5.002434], [3.578442, 6.365708, 5.559834], [7.139901, 1.554079, 14.095689], [1.776844, 2.401886, 15.50336], [7.139478, 3.985298, 14.969562], [7.139205, 0.867363, 16.636412], [1.765592, 2.441083, 17.760859], [3.584336, -0.851517, -0.015323], [5.376108, 0.718958, 0.870877], [7.158519, 2.38033, 1.72777], [7.15741, -0.048377, 2.479136], [5.390765, 1.542189, 3.249856], [5.381023, 7.173666, 4.09957], [1.781689, 3.197729, 13.23805], [7.142745, 4.778231, 12.498073], [7.14343, 2.38965, 11.696183], [1.788039, 3.994626, 10.857832], [5.377871, 1.575183, 10.143878], [7.147112, 3.227326, 9.290232], [1.769779, 4.799794, 8.388778], [5.38924, 2.380104, 7.854184], [7.151118, 3.941853, 6.698249], [7.154957, 0.746348, 4.963835], [5.412726, 2.358438, 5.542064], [1.775617, 5.550288, 14.095256], [3.564262, 6.388917, 15.521965], [1.776344, 7.982698, 14.985427], [1.769387, 4.854523, 16.647598], [3.549387, 6.426147, 17.774734], [5.369668, 3.156454, 0.034259], [7.158915, 4.723322, 0.902265], [1.790887, 6.364781, 1.730974], [1.803092, 3.962721, 2.518789], [7.15666, 5.547041, 3.282115], [7.155195, 3.210918, 4.10098], [3.56639, 7.186396, 13.270013], [1.774819, 8.775603, 12.521335], [1.77734, 6.377107, 11.695796], [3.568057, 7.971586, 10.926573], [7.145202, 5.577203, 10.116093], [1.769093, 7.198649, 9.297378], [3.570706, 8.740843, 8.58751], [7.146673, 6.398638, 7.829408], [1.854429, 7.991196, 6.694596], [1.778654, 4.778179, 5.001958], [7.156326, 6.374761, 5.57112], [3.574409, 1.748404, 6.677723]]}}, {"cell": "Σ5(210) tilt boundary with one Be", "site": "in place of one Cu, 0.5 Å from site 1, with like sites only 2.27 Å apart, 9 neighbours at 2.21–2.35 Å and the next at 3.15", "energy_from_the_grain_eV": -0.419, "k_mesh": [5, 4, 2], "energy_eV": -577003.6793086535, "stress_GPa": [[2.2638, -0.0018, -0.0687], [-0.0018, 2.6696, -0.7374], [-0.0687, -0.7374, 1.8469]], "total_site_moment_bohr_magnetons": 0.0, "start_made_by": "relaxation in the learned potential PET-OMat", "start_angstrom": {"symbols": ["Cu", "Cu", "Cu", "Cu", "Cu", "Cu", "Cu", "Cu", "Cu", "Cu", "Cu", "Cu", "Cu", "Cu", "Cu", "Cu", "Cu", "Cu", "Cu", "Cu", "Cu", "Cu", "Cu", "Cu", "Cu", "Cu", "Cu", "Cu", "Cu", "Cu", "Cu", "Cu", "Cu", "Cu", "Cu", "Cu", "Cu", "Cu", "Cu", "Cu", "Cu", "Cu", "Cu", "Cu", "Cu", "Cu", "Cu", "Cu", "Cu", "Cu", "Cu", "Cu", "Cu", "Cu", "Cu", "Cu", "Cu", "Cu", "Cu", "Cu", "Cu", "Cu", "Cu", "Cu", "Cu", "Cu", "Cu", "Cu", "Cu", "Cu", "Cu", "Cu", "Cu", "Cu", "Cu", "Cu", "Cu", "Cu", "Cu", "Cu", "Cu", "Cu", "Cu", "Cu", "Cu", "Cu", "Cu", "Be"], "cell": [[7.1536, 0.0, 0.0], [0.0, 7.997968, 0.0], [1.758593, 0.866447, 18.300013]], "positions": [[3.564728, 0.948715, 14.140548], [5.346578, 2.37134, 15.288918], [3.556595, 3.954752, 15.816308], [3.55805, 1.494471, 16.724141], [5.343598, 3.124974, 17.576432], [7.1624, -0.170089, 0.056463], [1.796548, 1.3843, 0.829306], [3.582848, 3.031319, 1.665625], [3.582112, 0.556157, 2.503314], [1.841827, 2.12157, 3.141577], [1.793557, 7.77277, 4.22361], [5.35449, 2.612797, 13.016321], [3.567628, 4.205371, 12.442525], [3.568774, 1.784519, 11.557564], [5.363994, 3.42556, 10.718525], [1.780337, 1.018564, 9.960576], [3.571076, 2.648434, 9.130921], [5.378403, 4.250718, 8.300198], [1.802248, 1.81419, 7.577404], [3.575638, 3.610993, 6.726916], [3.574314, 0.956242, 5.768858], [1.859331, 2.667592, 5.37362], [5.352184, 4.947396, 14.149529], [7.137028, 6.36887, 15.306823], [5.346569, 7.950492, 15.816927], [5.344585, 5.50093, 16.736983], [7.144022, 7.127126, 17.598699], [1.791518, 3.827598, 0.05223], [3.584329, 5.403321, 0.83805], [5.418057, 7.011324, 1.715292], [5.386682, 4.574806, 2.543262], [3.584279, 6.183499, 3.126298], [3.578474, 3.930129, 4.168782], [7.144034, 6.612045, 13.033597], [5.352829, 8.205091, 12.440761], [5.363031, 5.779327, 11.574632], [7.146435, 7.429211, 10.737856], [3.569598, 5.01026, 9.984488], [5.387177, 6.629841, 9.157346], [7.149054, 8.237448, 8.297849], [3.571927, 5.849444, 7.676576], [5.379434, 7.43952, 6.726887], [5.663472, 5.157249, 5.404791], [3.575787, 6.430505, 5.411195], [7.137375, 0.949409, 14.141159], [1.769535, 2.368333, 15.283847], [7.136321, 3.954083, 15.818716], [7.132866, 1.494162, 16.724688], [1.767963, 3.122896, 17.566096], [3.584686, -0.187413, 0.050419], [5.372244, 1.384504, 0.828184], [7.160814, 2.981847, 1.65491], [7.159693, 0.570214, 2.601034], [5.323679, 2.121065, 3.139145], [5.364884, 7.775604, 4.224152], [1.781197, 2.613523, 13.013344], [7.143041, 4.206828, 12.43885], [7.145044, 1.783694, 11.567551], [1.774873, 3.425782, 10.717099], [5.360043, 1.018723, 9.960202], [7.147448, 2.625457, 9.133917], [1.765864, 4.250261, 8.297972], [5.341697, 1.814148, 7.577192], [7.149536, 3.456705, 6.722926], [7.153479, 1.088641, 5.680167], [5.291674, 2.664243, 5.371523], [1.773183, 4.946108, 14.1491], [3.555889, 6.370305, 15.302553], [1.769582, 7.953846, 15.814924], [1.769373, 5.503649, 16.747323], [3.544096, 7.126849, 17.597188], [5.378745, 3.827419, 0.051554], [7.160906, 5.400177, 0.899869], [1.749048, 7.00983, 1.716016], [1.776495, 4.576336, 2.545218], [7.15659, 6.107042, 3.379039], [7.155315, 3.597147, 4.082529], [3.568431, 6.60715, 13.026875], [1.781144, 8.204909, 12.442688], [1.77376, 5.779072, 11.576376], [3.569138, 7.418995, 10.728077], [7.147317, 5.018848, 9.942011], [1.754149, 6.629058, 9.157748], [3.571844, 8.23715, 8.329009], [7.148736, 5.823145, 7.477014], [1.768702, 7.438656, 6.72754], [1.487838, 5.158143, 5.410142], [7.152394, 6.886416, 5.447285]]}, "relaxed_by_dft_angstrom": {"symbols": ["Cu", "Cu", "Cu", "Cu", "Cu", "Cu", "Cu", "Cu", "Cu", "Cu", "Cu", "Cu", "Cu", "Cu", "Cu", "Cu", "Cu", "Cu", "Cu", "Cu", "Cu", "Cu", "Cu", "Cu", "Cu", "Cu", "Cu", "Cu", "Cu", "Cu", "Cu", "Cu", "Cu", "Cu", "Cu", "Cu", "Cu", "Cu", "Cu", "Cu", "Cu", "Cu", "Cu", "Cu", "Cu", "Cu", "Cu", "Cu", "Cu", "Cu", "Cu", "Cu", "Cu", "Cu", "Cu", "Cu", "Cu", "Cu", "Cu", "Cu", "Cu", "Cu", "Cu", "Cu", "Cu", "Cu", "Cu", "Cu", "Cu", "Cu", "Cu", "Cu", "Cu", "Cu", "Cu", "Cu", "Cu", "Cu", "Cu", "Cu", "Cu", "Cu", "Cu", "Cu", "Cu", "Cu", "Cu", "Be"], "cell": [[7.1536, 0.0, 0.0], [0.0, 7.997968, 0.0], [1.758593, 0.866447, 18.300013]], "positions": [[3.563222, 0.941862, 14.135915], [5.346173, 2.368251, 15.284212], [3.556515, 3.9509, 15.831037], [3.559074, 1.490206, 16.722138], [5.343997, 3.121979, 17.574806], [7.16147, -0.17406, 0.05505], [1.797434, 1.385746, 0.825775], [3.582882, 3.030302, 1.668246], [3.581949, 0.563138, 2.498946], [1.83504, 2.127796, 3.136634], [1.785604, 7.787852, 4.225147], [5.356319, 2.607863, 13.01304], [3.567552, 4.200514, 12.43098], [3.568872, 1.785507, 11.558149], [5.36396, 3.425148, 10.71327], [1.780776, 1.020135, 9.960988], [3.571321, 2.649804, 9.128335], [5.378606, 4.253075, 8.296158], [1.803981, 1.819112, 7.577545], [3.574839, 3.608975, 6.720342], [3.574744, 0.962476, 5.791269], [1.857123, 2.6581, 5.366479], [5.352625, 4.941171, 14.142939], [7.137686, 6.36547, 15.302391], [5.346395, 7.946798, 15.829152], [5.344977, 5.497791, 16.73501], [7.141965, 7.12292, 17.596787], [1.791579, 3.826463, 0.053075], [3.583769, 5.403772, 0.840749], [5.415008, 7.01079, 1.717742], [5.387342, 4.581647, 2.538402], [3.582251, 6.189581, 3.131915], [3.578637, 3.925571, 4.161216], [7.144897, 6.60696, 13.031886], [5.352531, 8.200475, 12.431764], [5.36232, 5.77941, 11.576306], [7.146594, 7.42742, 10.734447], [3.570074, 5.012901, 9.981489], [5.385513, 6.627452, 9.156267], [7.149097, 8.239451, 8.301814], [3.571931, 5.849723, 7.667495], [5.375353, 7.44396, 6.735486], [5.651221, 5.156099, 5.42367], [3.575913, 6.446368, 5.40774], [7.138333, 0.943183, 14.135719], [1.769822, 2.365467, 15.280115], [7.136136, 3.949759, 15.832471], [7.131616, 1.490262, 16.721926], [1.767681, 3.117688, 17.565473], [3.584836, -0.189044, 0.053988], [5.370824, 1.385743, 0.825692], [7.160123, 2.986043, 1.655873], [7.158697, 0.573924, 2.575025], [5.329547, 2.126923, 3.13584], [5.371568, 7.787705, 4.225], [1.780328, 2.608512, 13.010649], [7.144344, 4.203146, 12.424141], [7.145329, 1.782977, 11.566214], [1.775482, 3.424989, 10.711741], [5.359937, 1.020335, 9.961472], [7.147907, 2.627256, 9.130898], [1.766352, 4.252459, 8.295064], [5.340432, 1.819312, 7.57752], [7.150238, 3.462183, 6.718623], [7.152401, 1.093631, 5.730769], [5.294075, 2.656787, 5.365591], [1.772223, 4.938212, 14.145177], [3.554976, 6.366231, 15.299011], [1.769604, 7.949978, 15.830167], [1.768839, 5.499726, 16.747351], [3.545965, 7.122761, 17.595478], [5.377989, 3.826121, 0.052897], [7.160538, 5.403656, 0.897016], [1.750719, 7.010446, 1.717532], [1.775418, 4.5823, 2.539637], [7.157071, 6.112434, 3.378612], [7.155182, 3.611056, 4.084511], [3.568621, 6.601256, 13.026813], [1.781893, 8.200527, 12.431654], [1.775274, 5.779043, 11.577168], [3.569247, 7.417434, 10.726923], [7.147559, 5.020733, 9.945498], [1.756982, 6.627408, 9.156411], [3.572227, 8.238573, 8.334501], [7.149798, 5.824925, 7.487191], [1.773054, 7.443554, 6.735567], [1.500891, 5.155759, 5.427225], [7.153003, 6.885403, 5.453347]]}}, {"cell": "Σ5(210) tilt boundary with one Be", "site": "interstitial, 10 neighbours at 2.11–2.58 Å and the next at 3.04", "energy_from_the_grain_eV": -0.143, "k_mesh": [5, 4, 2], "energy_eV": -583634.647505972, "stress_GPa": [[0.5917, 0.0064, -0.0787], [0.0064, 1.5755, -0.4624], [-0.0787, -0.4624, -0.8454]], "total_site_moment_bohr_magnetons": 0.0, "start_made_by": "relaxation in the learned potential PET-OMat", "start_angstrom": {"symbols": ["Cu", "Cu", "Cu", "Cu", "Cu", "Cu", "Cu", "Cu", "Cu", "Cu", "Cu", "Cu", "Cu", "Cu", "Cu", "Cu", "Cu", "Cu", "Cu", "Cu", "Cu", "Cu", "Cu", "Cu", "Cu", "Cu", "Cu", "Cu", "Cu", "Cu", "Cu", "Cu", "Cu", "Cu", "Cu", "Cu", "Cu", "Cu", "Cu", "Cu", "Cu", "Cu", "Cu", "Cu", "Cu", "Cu", "Cu", "Cu", "Cu", "Cu", "Cu", "Cu", "Cu", "Cu", "Cu", "Cu", "Cu", "Cu", "Cu", "Cu", "Cu", "Cu", "Cu", "Cu", "Cu", "Cu", "Cu", "Cu", "Cu", "Cu", "Cu", "Cu", "Cu", "Cu", "Cu", "Cu", "Cu", "Cu", "Cu", "Cu", "Cu", "Cu", "Cu", "Cu", "Cu", "Cu", "Cu", "Cu", "Be"], "cell": [[7.1536, 0.0, 0.0], [0.0, 7.997968, 0.0], [1.758593, 0.866447, 18.300013]], "positions": [[3.410817, 1.086137, 14.212476], [5.346105, 2.720803, 15.117629], [3.562586, 4.297432, 15.802518], [3.554846, 1.903992, 16.707282], [5.344428, 3.498248, 17.476394], [7.162218, 0.232399, 0.061769], [1.79714, 1.798075, 0.778519], [3.581712, 3.42176, 1.593349], [3.582935, 0.990881, 2.587111], [1.792798, 2.585447, 3.024326], [1.78723, 7.981189, 4.189247], [5.35453, 1.928696, 12.923406], [3.721676, 3.861864, 12.618638], [3.53341, 1.463503, 11.490136], [5.357042, 3.114957, 10.765714], [1.780702, 0.728187, 9.891217], [3.571879, 2.347469, 9.102133], [5.358719, 3.939623, 8.3482], [1.78331, 1.546838, 7.532809], [3.575676, 3.191263, 6.707352], [3.573383, 0.764801, 5.821799], [1.783973, 2.359345, 5.274505], [5.35161, 5.087034, 14.187532], [7.206662, 6.718848, 15.239611], [5.344417, 8.367385, 16.066605], [5.345138, 5.884355, 16.664025], [7.146431, 7.504336, 17.565986], [1.808358, 4.209157, -0.006741], [3.584817, 5.788447, 0.767132], [5.377424, 7.436648, 1.64695], [5.366337, 4.98448, 2.51122], [3.582149, 6.561158, 3.039488], [3.578738, 4.00776, 4.165024], [7.160084, 6.363897, 12.916651], [5.348849, 7.594561, 13.885757], [5.356089, 5.508403, 11.542381], [7.200533, 7.123298, 10.637744], [3.5754, 4.69844, 9.991555], [5.358029, 6.339292, 9.147512], [7.155114, 7.950432, 8.277175], [3.585542, 5.526149, 7.579119], [5.359033, 7.182784, 6.729782], [5.36129, 4.756066, 5.856535], [3.576212, 6.343959, 5.300702], [7.292838, 1.080972, 14.207073], [1.768996, 2.726244, 15.22525], [7.130975, 4.297037, 15.805002], [7.135399, 1.90209, 16.704904], [1.768201, 3.50259, 17.526189], [3.584573, 0.242312, 0.100364], [5.372514, 1.796904, 0.773973], [7.162762, 3.431096, 1.602682], [7.158667, 0.987834, 2.571287], [5.372814, 2.589348, 3.013041], [5.369636, 7.97954, 4.190044], [1.777421, 2.441578, 12.932808], [6.987592, 3.864658, 12.618893], [7.178962, 1.463808, 11.490808], [1.780686, 3.126871, 10.673845], [5.358029, 0.7661, 9.845105], [7.145148, 2.347039, 9.102003], [1.782759, 3.942308, 8.314173], [5.359541, 1.554062, 7.512699], [7.145155, 3.192097, 6.707286], [7.150585, 0.765666, 5.826208], [5.360966, 2.359787, 5.259578], [1.772547, 5.007134, 14.11595], [3.485586, 6.718934, 15.237062], [1.769849, 8.31483, 15.94932], [1.76888, 5.840154, 16.703846], [3.542456, 7.503934, 17.565369], [5.362695, 4.208843, -0.00561], [7.162116, 5.780387, 0.780583], [1.789652, 7.436189, 1.646423], [1.798971, 4.982731, 2.512725], [7.160077, 6.553374, 3.047396], [7.155535, 4.012255, 4.166492], [3.54651, 6.356423, 12.915354], [1.779688, 7.964444, 12.456054], [1.776646, 5.418404, 11.572405], [3.514205, 7.123124, 10.63893], [7.138871, 4.697683, 9.990811], [1.782021, 6.297569, 9.105469], [3.563101, 7.950928, 8.277758], [7.133494, 5.525671, 7.581102], [1.7849, 7.177888, 6.719065], [1.785591, 4.760916, 5.855396], [7.145719, 6.345377, 5.307124], [5.357408, -0.163822, 11.794075]]}, "relaxed_by_dft_angstrom": {"symbols": ["Cu", "Cu", "Cu", "Cu", "Cu", "Cu", "Cu", "Cu", "Cu", "Cu", "Cu", "Cu", "Cu", "Cu", "Cu", "Cu", "Cu", "Cu", "Cu", "Cu", "Cu", "Cu", "Cu", "Cu", "Cu", "Cu", "Cu", "Cu", "Cu", "Cu", "Cu", "Cu", "Cu", "Cu", "Cu", "Cu", "Cu", "Cu", "Cu", "Cu", "Cu", "Cu", "Cu", "Cu", "Cu", "Cu", "Cu", "Cu", "Cu", "Cu", "Cu", "Cu", "Cu", "Cu", "Cu", "Cu", "Cu", "Cu", "Cu", "Cu", "Cu", "Cu", "Cu", "Cu", "Cu", "Cu", "Cu", "Cu", "Cu", "Cu", "Cu", "Cu", "Cu", "Cu", "Cu", "Cu", "Cu", "Cu", "Cu", "Cu", "Cu", "Cu", "Cu", "Cu", "Cu", "Cu", "Cu", "Cu", "Be"], "cell": [[7.1536, 0.0, 0.0], [0.0, 7.997968, 0.0], [1.758593, 0.866447, 18.300013]], "positions": [[3.406863, 1.079391, 14.214878], [5.346899, 2.709983, 15.125145], [3.566087, 4.289792, 15.813529], [3.552913, 1.899562, 16.707089], [5.345181, 3.492758, 17.481472], [7.162499, 0.232806, 0.059325], [1.797623, 1.799916, 0.780367], [3.581779, 3.424549, 1.598123], [3.582019, 0.99652, 2.577973], [1.791255, 2.588804, 3.028452], [1.785777, 7.987774, 4.193105], [5.355022, 1.941928, 12.930638], [3.707982, 3.868829, 12.579623], [3.537323, 1.460317, 11.492798], [5.356583, 3.110688, 10.762021], [1.781094, 0.727708, 9.891864], [3.572179, 2.344533, 9.107113], [5.35856, 3.937021, 8.345581], [1.783736, 1.549703, 7.535406], [3.575592, 3.19067, 6.708686], [3.573238, 0.770658, 5.827962], [1.784001, 2.365215, 5.275066], [5.351677, 5.07501, 14.179929], [7.205893, 6.707744, 15.237373], [5.344873, 8.360617, 16.073538], [5.344869, 5.881968, 16.661124], [7.146845, 7.500355, 17.566106], [1.81086, 4.208891, -0.006005], [3.584292, 5.792203, 0.769001], [5.37734, 7.439792, 1.64861], [5.365778, 4.987482, 2.498234], [3.583143, 6.564467, 3.045011], [3.579042, 4.01445, 4.168555], [7.157578, 6.368786, 12.912623], [5.349424, 7.595292, 13.899041], [5.356061, 5.50482, 11.540422], [7.205573, 7.120026, 10.630992], [3.578105, 4.69562, 9.990503], [5.357949, 6.339833, 9.150578], [7.156464, 7.949889, 8.272573], [3.586997, 5.527113, 7.583699], [5.35996, 7.18443, 6.728411], [5.361243, 4.761168, 5.870245], [3.576424, 6.347848, 5.303305], [7.295901, 1.075205, 14.211946], [1.769125, 2.724332, 15.224926], [7.127746, 4.289546, 15.815166], [7.137912, 1.897312, 16.705611], [1.768012, 3.500708, 17.52799], [3.584184, 0.241029, 0.101585], [5.371641, 1.798957, 0.775362], [7.162335, 3.433938, 1.603814], [7.159445, 0.991084, 2.555251], [5.374302, 2.590272, 3.016849], [5.370273, 7.988932, 4.192874], [1.776576, 2.439618, 12.937149], [7.000725, 3.871094, 12.57946], [7.174544, 1.460722, 11.49132], [1.78093, 3.124598, 10.678879], [5.357142, 0.76061, 9.839892], [7.144377, 2.344003, 9.106768], [1.782621, 3.93988, 8.31683], [5.358675, 1.556327, 7.511987], [7.145348, 3.191083, 6.709089], [7.151017, 0.771385, 5.833649], [5.360887, 2.367682, 5.259703], [1.772172, 5.006197, 14.115807], [3.48694, 6.708442, 15.235253], [1.770157, 8.306765, 15.953466], [1.769089, 5.83612, 16.702597], [3.541905, 7.500327, 17.566689], [5.359884, 4.20932, -0.006098], [7.161414, 5.782963, 0.781018], [1.789385, 7.438622, 1.650609], [1.798793, 4.987169, 2.502161], [7.158635, 6.556571, 3.050522], [7.154672, 4.019452, 4.171427], [3.54913, 6.362545, 12.911587], [1.778752, 7.964003, 12.442522], [1.777355, 5.419635, 11.567617], [3.510113, 7.121006, 10.632362], [7.136433, 4.695077, 9.988663], [1.782485, 6.298052, 9.101731], [3.561857, 7.950206, 8.272131], [7.132417, 5.527151, 7.583952], [1.784802, 7.180027, 6.71509], [1.786162, 4.764502, 5.869565], [7.145859, 6.349122, 5.30711], [5.359383, -0.165413, 11.802625]]}}, {"cell": "clean Σ9(221) tilt boundary", "dft_version": "0.2.0", "k_mesh": [4, 4, 2], "energy_eV": -636592.3994712739, "stress_GPa": [[0.9708, -0.0, -0.0], [-0.0, -0.3315, -0.0619], [-0.0, -0.0619, -0.0917]], "total_site_moment_bohr_magnetons": 0.0, "start_made_by": "relaxation in the learned potential PET-OMat", "start_angstrom": {"symbols": ["Cu", "Cu", "Cu", "Cu", "Cu", "Cu", "Cu", "Cu", "Cu", "Cu", "Cu", "Cu", "Cu", "Cu", "Cu", "Cu", "Cu", "Cu", "Cu", "Cu", "Cu", "Cu", "Cu", "Cu", "Cu", "Cu", "Cu", "Cu", "Cu", "Cu", "Cu", "Cu", "Cu", "Cu", "Cu", "Cu", "Cu", "Cu", "Cu", "Cu", "Cu", "Cu", "Cu", "Cu", "Cu", "Cu", "Cu", "Cu", "Cu", "Cu", "Cu", "Cu", "Cu", "Cu", "Cu", "Cu", "Cu", "Cu", "Cu", "Cu", "Cu", "Cu", "Cu", "Cu", "Cu", "Cu", "Cu", "Cu", "Cu", "Cu", "Cu", "Cu", "Cu", "Cu", "Cu", "Cu", "Cu", "Cu", "Cu", "Cu", "Cu", "Cu", "Cu", "Cu", "Cu", "Cu", "Cu", "Cu", "Cu", "Cu", "Cu", "Cu", "Cu", "Cu", "Cu", "Cu"], "cell": [[7.587539, -0.0, -0.0], [-0.0, 7.587539, -0.0], [-0.0, 2.402721, 19.598203]], "positions": [[5.68812, 9.375625, 15.15162], [6.95271, 3.921961, 15.783178], [5.68812, 6.052104, 16.300645], [6.95271, 8.132839, 16.919518], [5.68812, 2.650113, 17.546011], [6.95271, 4.77967, 18.116128], [5.68812, 6.873918, 18.711357], [6.95271, 8.972831, 19.317715], [0.629761, 1.107482, 0.306869], [1.894351, 3.206395, 0.913228], [0.629761, 5.300643, 1.508456], [1.894351, 7.430201, 2.078573], [0.629761, 1.947474, 2.705067], [1.894351, 4.02821, 3.323939], [0.629761, 6.158352, 3.841406], [1.894351, 0.704688, 4.472964], [6.95271, 7.332763, 14.467547], [6.95271, 3.095107, 13.490438], [5.68812, 5.159107, 13.942937], [0.629761, 6.926762, 12.363475], [6.95271, 8.973816, 11.868933], [0.629761, 3.618457, 11.425226], [6.95271, 5.651525, 10.679329], [0.629761, 7.741264, 10.023437], [6.95271, 2.33905, 9.601147], [0.629761, 4.428788, 8.945255], [6.95271, 6.461857, 8.199358], [0.629761, 1.106497, 7.755652], [6.95271, 3.153552, 7.26111], [1.894351, 4.921206, 5.681647], [0.629761, 6.985206, 6.134146], [0.629761, 2.74755, 5.157038], [0.629761, 9.375625, 15.15162], [1.894351, 3.921961, 15.783178], [0.629761, 6.052104, 16.300645], [1.894351, 8.132839, 16.919518], [0.629761, 2.650113, 17.546011], [1.894351, 4.77967, 18.116128], [0.629761, 6.873918, 18.711357], [1.894351, 8.972831, 19.317715], [3.15894, 1.107482, 0.306869], [4.42353, 3.206395, 0.913228], [3.15894, 5.300643, 1.508456], [4.42353, 7.430201, 2.078573], [3.15894, 1.947474, 2.705067], [4.42353, 4.02821, 3.323939], [3.15894, 6.158352, 3.841406], [4.42353, 0.704688, 4.472964], [1.894351, 7.332763, 14.467547], [1.894351, 3.095107, 13.490438], [0.629761, 5.159107, 13.942937], [3.15894, 6.926762, 12.363475], [1.894351, 8.973816, 11.868933], [3.15894, 3.618457, 11.425226], [1.894351, 5.651525, 10.679329], [3.15894, 7.741264, 10.023437], [1.894351, 2.33905, 9.601147], [3.15894, 4.428788, 8.945255], [1.894351, 6.461857, 8.199358], [3.15894, 1.106497, 7.755652], [1.894351, 3.153552, 7.26111], [4.42353, 4.921206, 5.681647], [3.15894, 6.985206, 6.134146], [3.15894, 2.74755, 5.157038], [3.15894, 9.375625, 15.15162], [4.42353, 3.921961, 15.783178], [3.15894, 6.052104, 16.300645], [4.42353, 8.132839, 16.919518], [3.15894, 2.650113, 17.546011], [4.42353, 4.77967, 18.116128], [3.15894, 6.873918, 18.711357], [4.42353, 8.972831, 19.317715], [5.68812, 1.107482, 0.306869], [6.95271, 3.206395, 0.913228], [5.68812, 5.300643, 1.508456], [6.95271, 7.430201, 2.078573], [5.68812, 1.947474, 2.705067], [6.95271, 4.02821, 3.323939], [5.68812, 6.158352, 3.841406], [6.95271, 0.704688, 4.472964], [4.42353, 7.332763, 14.467547], [4.42353, 3.095107, 13.490438], [3.15894, 5.159107, 13.942937], [5.68812, 6.926762, 12.363475], [4.42353, 8.973816, 11.868933], [5.68812, 3.618457, 11.425226], [4.42353, 5.651525, 10.679329], [5.68812, 7.741264, 10.023437], [4.42353, 2.33905, 9.601147], [5.68812, 4.428788, 8.945255], [4.42353, 6.461857, 8.199358], [5.68812, 1.106497, 7.755652], [4.42353, 3.153552, 7.26111], [6.95271, 4.921206, 5.681647], [5.68812, 6.985206, 6.134146], [5.68812, 2.74755, 5.157038]]}, "relaxed_by_dft_angstrom": {"symbols": ["Cu", "Cu", "Cu", "Cu", "Cu", "Cu", "Cu", "Cu", "Cu", "Cu", "Cu", "Cu", "Cu", "Cu", "Cu", "Cu", "Cu", "Cu", "Cu", "Cu", "Cu", "Cu", "Cu", "Cu", "Cu", "Cu", "Cu", "Cu", "Cu", "Cu", "Cu", "Cu", "Cu", "Cu", "Cu", "Cu", "Cu", "Cu", "Cu", "Cu", "Cu", "Cu", "Cu", "Cu", "Cu", "Cu", "Cu", "Cu", "Cu", "Cu", "Cu", "Cu", "Cu", "Cu", "Cu", "Cu", "Cu", "Cu", "Cu", "Cu", "Cu", "Cu", "Cu", "Cu", "Cu", "Cu", "Cu", "Cu", "Cu", "Cu", "Cu", "Cu", "Cu", "Cu", "Cu", "Cu", "Cu", "Cu", "Cu", "Cu", "Cu", "Cu", "Cu", "Cu", "Cu", "Cu", "Cu", "Cu", "Cu", "Cu", "Cu", "Cu", "Cu", "Cu", "Cu", "Cu"], "cell": [[7.587539, 0.0, 0.0], [0.0, 7.587539, 0.0], [0.0, 2.402721, 19.598203]], "positions": [[5.68812, 9.375625, 15.15162], [6.95271, 3.921961, 15.783178], [5.68812, 6.052104, 16.300645], [6.95271, 8.132839, 16.919518], [5.68812, 2.650113, 17.546011], [6.95271, 4.77967, 18.116128], [5.68812, 6.873918, 18.711357], [6.95271, 8.972831, 19.317715], [0.629761, 1.107482, 0.306869], [1.894351, 3.206395, 0.913228], [0.629761, 5.300643, 1.508456], [1.894351, 7.430201, 2.078573], [0.629761, 1.947474, 2.705067], [1.894351, 4.02821, 3.323939], [0.629761, 6.158352, 3.841406], [1.894351, 0.704688, 4.472964], [6.95271, 7.332763, 14.467547], [6.95271, 3.095107, 13.490438], [5.68812, 5.159107, 13.942937], [0.629761, 6.926762, 12.363475], [6.95271, 8.973816, 11.868933], [0.629761, 3.618457, 11.425226], [6.95271, 5.651525, 10.679329], [0.629761, 7.741264, 10.023437], [6.95271, 2.33905, 9.601147], [0.629761, 4.428788, 8.945255], [6.95271, 6.461857, 8.199358], [0.629761, 1.106497, 7.755652], [6.95271, 3.153552, 7.26111], [1.894351, 4.921206, 5.681647], [0.629761, 6.985206, 6.134146], [0.629761, 2.74755, 5.157038], [0.629761, 9.375625, 15.15162], [1.894351, 3.921961, 15.783178], [0.629761, 6.052104, 16.300645], [1.894351, 8.132839, 16.919518], [0.629761, 2.650113, 17.546011], [1.894351, 4.77967, 18.116128], [0.629761, 6.873918, 18.711357], [1.894351, 8.972831, 19.317715], [3.15894, 1.107482, 0.306869], [4.42353, 3.206395, 0.913228], [3.15894, 5.300643, 1.508456], [4.42353, 7.430201, 2.078573], [3.15894, 1.947474, 2.705067], [4.42353, 4.02821, 3.323939], [3.15894, 6.158352, 3.841406], [4.42353, 0.704688, 4.472964], [1.894351, 7.332763, 14.467547], [1.894351, 3.095107, 13.490438], [0.629761, 5.159107, 13.942937], [3.15894, 6.926762, 12.363475], [1.894351, 8.973816, 11.868933], [3.15894, 3.618457, 11.425226], [1.894351, 5.651525, 10.679329], [3.15894, 7.741264, 10.023437], [1.894351, 2.33905, 9.601147], [3.15894, 4.428788, 8.945255], [1.894351, 6.461857, 8.199358], [3.15894, 1.106497, 7.755652], [1.894351, 3.153552, 7.26111], [4.42353, 4.921206, 5.681647], [3.15894, 6.985206, 6.134146], [3.15894, 2.74755, 5.157038], [3.15894, 9.375625, 15.15162], [4.42353, 3.921961, 15.783178], [3.15894, 6.052104, 16.300645], [4.42353, 8.132839, 16.919518], [3.15894, 2.650113, 17.546011], [4.42353, 4.77967, 18.116128], [3.15894, 6.873918, 18.711357], [4.42353, 8.972831, 19.317715], [5.68812, 1.107482, 0.306869], [6.95271, 3.206395, 0.913228], [5.68812, 5.300643, 1.508456], [6.95271, 7.430201, 2.078573], [5.68812, 1.947474, 2.705067], [6.95271, 4.02821, 3.323939], [5.68812, 6.158352, 3.841406], [6.95271, 0.704688, 4.472964], [4.42353, 7.332763, 14.467547], [4.42353, 3.095107, 13.490438], [3.15894, 5.159107, 13.942937], [5.68812, 6.926762, 12.363475], [4.42353, 8.973816, 11.868933], [5.68812, 3.618457, 11.425226], [4.42353, 5.651525, 10.679329], [5.68812, 7.741264, 10.023437], [4.42353, 2.33905, 9.601147], [5.68812, 4.428788, 8.945255], [4.42353, 6.461857, 8.199358], [5.68812, 1.106497, 7.755652], [4.42353, 3.153552, 7.26111], [6.95271, 4.921206, 5.681647], [5.68812, 6.985206, 6.134146], [5.68812, 2.74755, 5.157038]]}}, {"cell": "Σ9(221) tilt boundary with one Be", "site": "in place of one Cu, 0.1 Å from site 1, with like sites only 2.53 Å apart, 10 neighbours at 2.24–2.52 Å and the next at 3.46", "energy_from_the_grain_eV": -0.217, "k_mesh": [4, 4, 2], "energy_eV": -630054.675038042, "stress_GPa": [[1.4483, -0.0, -0.0], [-0.0, 0.0489, 0.081], [-0.0, 0.081, 0.7998]], "total_site_moment_bohr_magnetons": 0.0, "start_made_by": "relaxation in the learned potential PET-OMat", "start_angstrom": {"symbols": ["Cu", "Cu", "Cu", "Cu", "Cu", "Cu", "Cu", "Cu", "Cu", "Cu", "Cu", "Cu", "Cu", "Cu", "Cu", "Cu", "Cu", "Cu", "Cu", "Cu", "Cu", "Cu", "Cu", "Cu", "Cu", "Cu", "Cu", "Cu", "Cu", "Cu", "Cu", "Cu", "Cu", "Cu", "Cu", "Cu", "Cu", "Cu", "Cu", "Cu", "Cu", "Cu", "Cu", "Cu", "Cu", "Cu", "Cu", "Cu", "Cu", "Cu", "Cu", "Cu", "Cu", "Cu", "Cu", "Cu", "Cu", "Cu", "Cu", "Cu", "Cu", "Cu", "Be", "Cu", "Cu", "Cu", "Cu", "Cu", "Cu", "Cu", "Cu", "Cu", "Cu", "Cu", "Cu", "Cu", "Cu", "Cu", "Cu", "Cu", "Cu", "Cu", "Cu", "Cu", "Cu", "Cu", "Cu", "Cu", "Cu", "Cu", "Cu", "Cu", "Cu", "Cu", "Cu", "Cu"], "cell": [[7.587539, 0.0, 0.0], [0.0, 7.587539, 0.0], [0.0, 2.402721, 19.598203]], "positions": [[5.689224, 9.378583, 15.162341], [6.953654, 3.925722, 15.789694], [5.688658, 6.059285, 16.308091], [6.953654, 8.139443, 16.931668], [5.687858, 2.661225, 17.560317], [6.953654, 4.789587, 18.130866], [5.688781, 6.885405, 18.729404], [6.953654, 8.988011, 19.332483], [0.633436, 1.122482, 0.330591], [1.896812, 3.223116, 0.940004], [0.630845, 5.32102, 1.527161], [1.899206, 7.452098, 2.123245], [0.640033, 1.960201, 2.740337], [1.89618, 4.061668, 3.348726], [0.630599, 6.180113, 3.862198], [1.929321, 0.720533, 4.580162], [6.953654, 7.334673, 14.465065], [6.953654, 3.090843, 13.486988], [5.687635, 5.155136, 13.948619], [0.634003, 6.916372, 12.357561], [6.953654, 8.961002, 11.866392], [0.63484, 3.605475, 11.413204], [6.953654, 5.637289, 10.67579], [0.632427, 7.718021, 10.008005], [6.953654, 2.327279, 9.602024], [0.635474, 4.419467, 8.939324], [6.953654, 6.442611, 8.188668], [0.628401, 1.102416, 7.761695], [6.953654, 3.148168, 7.263035], [1.911236, 4.970895, 5.744886], [0.641096, 7.003731, 6.137939], [0.630663, 2.781017, 5.160493], [0.630545, 9.378583, 15.162341], [1.897049, 3.926292, 15.786414], [0.631111, 6.059285, 16.308091], [1.895514, 8.139344, 16.934303], [0.631911, 2.661225, 17.560317], [1.896357, 4.79165, 18.130916], [0.630988, 6.885405, 18.729404], [1.896223, 8.989197, 19.342054], [3.159885, 1.12376, 0.335591], [4.422957, 3.223116, 0.940004], [3.159885, 5.328689, 1.545494], [4.420563, 7.452098, 2.123245], [3.159885, 1.962807, 2.747022], [4.423589, 4.061668, 3.348726], [3.159885, 6.196081, 3.924288], [4.390448, 0.720533, 4.580162], [1.897663, 7.336177, 14.462018], [1.896668, 3.08072, 13.483693], [0.632134, 5.155136, 13.948619], [3.159885, 6.927052, 12.336434], [1.898697, 8.96591, 11.834726], [3.159885, 3.607933, 11.407486], [1.897924, 5.651241, 10.656194], [3.159885, 7.732858, 9.933245], [1.908425, 2.309973, 9.565387], [3.159885, 4.413812, 8.938298], [1.920032, 6.433531, 8.114467], [3.159885, 1.014728, 7.495654], [1.897609, 3.136728, 7.25929], [4.408533, 4.970895, 5.744886], [3.159885, 6.88025, 6.104929], [3.159885, 2.803748, 5.160806], [3.159885, 9.378974, 15.165861], [4.42272, 3.926292, 15.786414], [3.159885, 6.059334, 16.304633], [4.424255, 8.139344, 16.934303], [3.159885, 2.661297, 17.563392], [4.423412, 4.79165, 18.130916], [3.159885, 6.887757, 18.733873], [4.423546, 8.989197, 19.342054], [5.686333, 1.122482, 0.330591], [6.953654, 3.218104, 0.936475], [5.688924, 5.32102, 1.527161], [6.953654, 7.450795, 2.098929], [5.679736, 1.960201, 2.740337], [6.953654, 4.050052, 3.339714], [5.68917, 6.180113, 3.862198], [6.953654, 0.728681, 4.494459], [4.422106, 7.336177, 14.462018], [4.423101, 3.08072, 13.483693], [3.159885, 5.15899, 13.931992], [5.685766, 6.916372, 12.357561], [4.421072, 8.96591, 11.834726], [5.684929, 3.605475, 11.413204], [4.421845, 5.651241, 10.656194], [5.687342, 7.718021, 10.008005], [4.411344, 2.309973, 9.565387], [5.684295, 4.419467, 8.939324], [4.399737, 6.433531, 8.114467], [5.691368, 1.102416, 7.761695], [4.42216, 3.136728, 7.25929], [6.953654, 4.940718, 5.710047], [5.678673, 7.003731, 6.137939], [5.689106, 2.781017, 5.160493]]}, "relaxed_by_dft_angstrom": {"symbols": ["Cu", "Cu", "Cu", "Cu", "Cu", "Cu", "Cu", "Cu", "Cu", "Cu", "Cu", "Cu", "Cu", "Cu", "Cu", "Cu", "Cu", "Cu", "Cu", "Cu", "Cu", "Cu", "Cu", "Cu", "Cu", "Cu", "Cu", "Cu", "Cu", "Cu", "Cu", "Cu", "Cu", "Cu", "Cu", "Cu", "Cu", "Cu", "Cu", "Cu", "Cu", "Cu", "Cu", "Cu", "Cu", "Cu", "Cu", "Cu", "Cu", "Cu", "Cu", "Cu", "Cu", "Cu", "Cu", "Cu", "Cu", "Cu", "Cu", "Cu", "Cu", "Cu", "Be", "Cu", "Cu", "Cu", "Cu", "Cu", "Cu", "Cu", "Cu", "Cu", "Cu", "Cu", "Cu", "Cu", "Cu", "Cu", "Cu", "Cu", "Cu", "Cu", "Cu", "Cu", "Cu", "Cu", "Cu", "Cu", "Cu", "Cu", "Cu", "Cu", "Cu", "Cu", "Cu", "Cu"], "cell": [[7.587539, 0.0, 0.0], [0.0, 7.587539, 0.0], [0.0, 2.402721, 19.598203]], "positions": [[5.688969, 9.383912, 15.160426], [6.953654, 3.925939, 15.788804], [5.688747, 6.059029, 16.312689], [6.953654, 8.143011, 16.930442], [5.68798, 2.661559, 17.556181], [6.953654, 4.789904, 18.133115], [5.688865, 6.88558, 18.726575], [6.953654, 8.988583, 19.33116], [0.63343, 1.119096, 0.327218], [1.897059, 3.221167, 0.939683], [0.630659, 5.318811, 1.521476], [1.898705, 7.450493, 2.122832], [0.639155, 1.956816, 2.736262], [1.896482, 4.060576, 3.343297], [0.629441, 6.178816, 3.85982], [1.924754, 0.71566, 4.571826], [6.953654, 7.33335, 14.474617], [6.953654, 3.100507, 13.482926], [5.687721, 5.16172, 13.961226], [0.633901, 6.918336, 12.36143], [6.953654, 8.966752, 11.862415], [0.635064, 3.603364, 11.401784], [6.953654, 5.639821, 10.673503], [0.632207, 7.723463, 10.016241], [6.953654, 2.325465, 9.597231], [0.633773, 4.418708, 8.938408], [6.953654, 6.449887, 8.202107], [0.629076, 1.096713, 7.765952], [6.953654, 3.140156, 7.258496], [1.909335, 4.960587, 5.727896], [0.642286, 6.993893, 6.142301], [0.630394, 2.781433, 5.150062], [0.6308, 9.383912, 15.160426], [1.896767, 3.926553, 15.786268], [0.631022, 6.059029, 16.312689], [1.895423, 8.143543, 16.933202], [0.631789, 2.661559, 17.556181], [1.895998, 4.791726, 18.133325], [0.630904, 6.88558, 18.726575], [1.89629, 8.990184, 19.341354], [3.159885, 1.120853, 0.331188], [4.42271, 3.221167, 0.939683], [3.159885, 5.3264, 1.5401], [4.421064, 7.450493, 2.122832], [3.159885, 1.958283, 2.743286], [4.423287, 4.060576, 3.343297], [3.159885, 6.196028, 3.919825], [4.395015, 0.71566, 4.571826], [1.897414, 7.333558, 14.473341], [1.896371, 3.091993, 13.480446], [0.632048, 5.16172, 13.961226], [3.159885, 6.928486, 12.341531], [1.898527, 8.970613, 11.835143], [3.159885, 3.607383, 11.39909], [1.897758, 5.652616, 10.654105], [3.159885, 7.73645, 9.950186], [1.907897, 2.31095, 9.563889], [3.159885, 4.411799, 8.938948], [1.917266, 6.437411, 8.1342], [3.159885, 1.022383, 7.538017], [1.895256, 3.135518, 7.255491], [4.410435, 4.960587, 5.727896], [3.159885, 6.8816, 6.118069], [3.159885, 2.798086, 5.153651], [3.159885, 9.383955, 15.162976], [4.423002, 3.926553, 15.786268], [3.159885, 6.058742, 16.311492], [4.424347, 8.143543, 16.933202], [3.159885, 2.661526, 17.558802], [4.423771, 4.791726, 18.133325], [3.159885, 6.888543, 18.730479], [4.42348, 8.990184, 19.341354], [5.68634, 1.119096, 0.327218], [6.953654, 3.215249, 0.93649], [5.689111, 5.318811, 1.521476], [6.953654, 7.449248, 2.098116], [5.680614, 1.956816, 2.736262], [6.953654, 4.050378, 3.333375], [5.690328, 6.178816, 3.85982], [6.953654, 0.721852, 4.492322], [4.422355, 7.333558, 14.473341], [4.423398, 3.091993, 13.480446], [3.159885, 5.16597, 13.948261], [5.685868, 6.918336, 12.36143], [4.421242, 8.970613, 11.835143], [5.684705, 3.603364, 11.401784], [4.422011, 5.652616, 10.654105], [5.687563, 7.723463, 10.016241], [4.411873, 2.31095, 9.563889], [5.685996, 4.418708, 8.938408], [4.402503, 6.437411, 8.1342], [5.690693, 1.096713, 7.765952], [4.424513, 3.135518, 7.255491], [6.953654, 4.933709, 5.699109], [5.677483, 6.993893, 6.142301], [5.689376, 2.781433, 5.150062]]}}, {"cell": "Σ9(221) tilt boundary with one Be", "site": "in place of one Cu, 0.1 Å from site 2, with like sites only 2.53 Å apart, 10 neighbours at 2.26–2.52 Å and the next at 3.49", "energy_from_the_grain_eV": -0.179, "k_mesh": [4, 4, 2], "energy_eV": -630054.6374592119, "stress_GPa": [[1.4722, -0.0, -0.0], [-0.0, 0.0054, -0.2872], [-0.0, -0.2872, 0.7905]], "total_site_moment_bohr_magnetons": 0.0, "start_made_by": "relaxation in the learned potential PET-OMat", "start_angstrom": {"symbols": ["Cu", "Cu", "Cu", "Cu", "Cu", "Cu", "Cu", "Cu", "Cu", "Cu", "Cu", "Cu", "Cu", "Cu", "Cu", "Cu", "Cu", "Cu", "Cu", "Cu", "Cu", "Cu", "Cu", "Cu", "Cu", "Cu", "Cu", "Cu", "Cu", "Cu", "Cu", "Cu", "Cu", "Cu", "Cu", "Cu", "Cu", "Cu", "Cu", "Cu", "Cu", "Cu", "Cu", "Cu", "Cu", "Cu", "Cu", "Cu", "Cu", "Cu", "Cu", "Cu", "Cu", "Cu", "Cu", "Cu", "Cu", "Cu", "Cu", "Cu", "Be", "Cu", "Cu", "Cu", "Cu", "Cu", "Cu", "Cu", "Cu", "Cu", "Cu", "Cu", "Cu", "Cu", "Cu", "Cu", "Cu", "Cu", "Cu", "Cu", "Cu", "Cu", "Cu", "Cu", "Cu", "Cu", "Cu", "Cu", "Cu", "Cu", "Cu", "Cu", "Cu", "Cu", "Cu", "Cu"], "cell": [[7.587539, 0.0, 0.0], [0.0, 7.587539, 0.0], [0.0, 2.402721, 19.598203]], "positions": [[5.689064, 9.380534, 15.151562], [6.954454, 3.924641, 15.785561], [5.689064, 6.054553, 16.303823], [6.954306, 8.132658, 16.925089], [5.689064, 2.647066, 17.553418], [6.95373, 4.776292, 18.124622], [5.689064, 6.869531, 18.720007], [6.955974, 8.964577, 19.332332], [0.632015, 1.10288, 0.324151], [1.895295, 3.20102, 0.943136], [0.634378, 5.283013, 1.54092], [1.895295, 7.418132, 2.100506], [0.633526, 1.945675, 2.732647], [1.895295, 4.009915, 3.42142], [0.643517, 6.129111, 3.875259], [1.895295, 0.688911, 4.480149], [6.954164, 7.338364, 14.459491], [6.956867, 3.104802, 13.485579], [5.689064, 5.167397, 13.944334], [0.635781, 6.94265, 12.343861], [6.952141, 8.9907, 11.856888], [0.633614, 3.642224, 11.402194], [6.9662, 5.670585, 10.642884], [0.628699, 7.782961, 9.998446], [6.954381, 2.374581, 9.593156], [0.663421, 4.456006, 8.844907], [6.952069, 6.501843, 8.198709], [0.648179, 1.169435, 7.695419], [6.961323, 3.180104, 7.268165], [1.895295, 4.840026, 5.957498], [0.632302, 6.977067, 6.138356], [0.656438, 2.713804, 5.259773], [0.631329, 9.380601, 15.154741], [1.895295, 3.924895, 15.781955], [0.630629, 6.053753, 16.303817], [1.895295, 8.13241, 16.928704], [0.631641, 2.649311, 17.556216], [1.895295, 4.778163, 18.127188], [0.63146, 6.869145, 18.727042], [1.895295, 8.9652, 19.337258], [3.158574, 1.10288, 0.324151], [4.424348, 3.196736, 0.927339], [3.156212, 5.283013, 1.54092], [4.419912, 7.417263, 2.095519], [3.157064, 1.945675, 2.732647], [4.421365, 4.004949, 3.35192], [3.147072, 6.129111, 3.875259], [4.419875, 0.697727, 4.480971], [1.895295, 7.33724, 14.464625], [1.895295, 3.098362, 13.478821], [0.631578, 5.170542, 13.934423], [3.154808, 6.94265, 12.343861], [1.895295, 9.004128, 11.821605], [3.156975, 3.642224, 11.402194], [1.895295, 5.672209, 10.637704], [3.16189, 7.782961, 9.998446], [1.895295, 2.385563, 9.52891], [3.127168, 4.456006, 8.844907], [1.895295, 6.529076, 8.201022], [3.14241, 1.169435, 7.695419], [1.895295, 3.069919, 7.306468], [4.42533, 4.921683, 5.681904], [3.158288, 6.977067, 6.138356], [3.134151, 2.713804, 5.259773], [3.159261, 9.380601, 15.154741], [4.423674, 3.924641, 15.785561], [3.15996, 6.053753, 16.303817], [4.423822, 8.132658, 16.925089], [3.158948, 2.649311, 17.556216], [4.424398, 4.776292, 18.124622], [3.15913, 6.869145, 18.727042], [4.422154, 8.964577, 19.332332], [5.689064, 1.09734, 0.318152], [6.953781, 3.196736, 0.927339], [5.689064, 5.286148, 1.52274], [6.958216, 7.417263, 2.095519], [5.689064, 1.934157, 2.716088], [6.956763, 4.004949, 3.35192], [5.689064, 6.146605, 3.847909], [6.958253, 0.697727, 4.480971], [4.423964, 7.338364, 14.459491], [4.421261, 3.104802, 13.485579], [3.159011, 5.170542, 13.934423], [5.689064, 6.927486, 12.346646], [4.425987, 8.9907, 11.856888], [5.689064, 3.654115, 11.42544], [4.411928, 5.670585, 10.642884], [5.689064, 7.770404, 10.014556], [4.423747, 2.374581, 9.593156], [5.689064, 4.45957, 8.931943], [4.426059, 6.501843, 8.198709], [5.689064, 1.131508, 7.737862], [4.416805, 3.180104, 7.268165], [6.952798, 4.921683, 5.681904], [5.689064, 6.987331, 6.134981], [5.689064, 2.728805, 5.177785]]}, "relaxed_by_dft_angstrom": {"symbols": ["Cu", "Cu", "Cu", "Cu", "Cu", "Cu", "Cu", "Cu", "Cu", "Cu", "Cu", "Cu", "Cu", "Cu", "Cu", "Cu", "Cu", "Cu", "Cu", "Cu", "Cu", "Cu", "Cu", "Cu", "Cu", "Cu", "Cu", "Cu", "Cu", "Cu", "Cu", "Cu", "Cu", "Cu", "Cu", "Cu", "Cu", "Cu", "Cu", "Cu", "Cu", "Cu", "Cu", "Cu", "Cu", "Cu", "Cu", "Cu", "Cu", "Cu", "Cu", "Cu", "Cu", "Cu", "Cu", "Cu", "Cu", "Cu", "Cu", "Cu", "Be", "Cu", "Cu", "Cu", "Cu", "Cu", "Cu", "Cu", "Cu", "Cu", "Cu", "Cu", "Cu", "Cu", "Cu", "Cu", "Cu", "Cu", "Cu", "Cu", "Cu", "Cu", "Cu", "Cu", "Cu", "Cu", "Cu", "Cu", "Cu", "Cu", "Cu", "Cu", "Cu", "Cu", "Cu", "Cu"], "cell": [[7.587539, 0.0, 0.0], [0.0, 7.587539, 0.0], [0.0, 2.402721, 19.598203]], "positions": [[5.689064, 9.38612, 15.150308], [6.954251, 3.924855, 15.785747], [5.689064, 6.054389, 16.310242], [6.953998, 8.137464, 16.925074], [5.689064, 2.648283, 17.550941], [6.953413, 4.777249, 18.128485], [5.689064, 6.870857, 18.719317], [6.955554, 8.966417, 19.332797], [0.631545, 1.100504, 0.322831], [1.895295, 3.199731, 0.943647], [0.634049, 5.283786, 1.533791], [1.895295, 7.418082, 2.100709], [0.633132, 1.940616, 2.731242], [1.895295, 4.012094, 3.403812], [0.642988, 6.131002, 3.873688], [1.895295, 0.683483, 4.48056], [6.954387, 7.336073, 14.472593], [6.956945, 3.114735, 13.481862], [5.689064, 5.173453, 13.958159], [0.635698, 6.946482, 12.350596], [6.952445, 8.995643, 11.855567], [0.633225, 3.639232, 11.39101], [6.96425, 5.672627, 10.647485], [0.62969, 7.782645, 10.006573], [6.953453, 2.369008, 9.590131], [0.65808, 4.453441, 8.856405], [6.952357, 6.503357, 8.212063], [0.646255, 1.158063, 7.706103], [6.963291, 3.172641, 7.263999], [1.895295, 4.847307, 5.896395], [0.629963, 6.970491, 6.142881], [0.652895, 2.71774, 5.238887], [0.631216, 9.386692, 15.154227], [1.895295, 3.925304, 15.783294], [0.630745, 6.053305, 16.310598], [1.895295, 8.137536, 16.92824], [0.631299, 2.650897, 17.553908], [1.895295, 4.779267, 18.13188], [0.631409, 6.870808, 18.723932], [1.895295, 8.967798, 19.336418], [3.159044, 1.100504, 0.322831], [4.423914, 3.19535, 0.928309], [3.15654, 5.283786, 1.533791], [4.419828, 7.41582, 2.097774], [3.157457, 1.940616, 2.731242], [4.421361, 4.007257, 3.343936], [3.147602, 6.131002, 3.873688], [4.421579, 0.692938, 4.481743], [1.895295, 7.334995, 14.477416], [1.895295, 3.109224, 13.475295], [0.631429, 5.176548, 13.949071], [3.154891, 6.946482, 12.350596], [1.895295, 9.009617, 11.820035], [3.157364, 3.639232, 11.39101], [1.895295, 5.673341, 10.641275], [3.160899, 7.782645, 10.006573], [1.895295, 2.382095, 9.526888], [3.132509, 4.453441, 8.856405], [1.895295, 6.522533, 8.209689], [3.144334, 1.158063, 7.706103], [1.895295, 3.077352, 7.294646], [4.425655, 4.913978, 5.673404], [3.160626, 6.970491, 6.142881], [3.137695, 2.71774, 5.238887], [3.159374, 9.386692, 15.154227], [4.423878, 3.924855, 15.785747], [3.159844, 6.053305, 16.310598], [4.424131, 8.137464, 16.925074], [3.15929, 2.650897, 17.553908], [4.424715, 4.777249, 18.128485], [3.15918, 6.870808, 18.723932], [4.422574, 8.966417, 19.332797], [5.689064, 1.094918, 0.317476], [6.954215, 3.19535, 0.928309], [5.689064, 5.285442, 1.520139], [6.9583, 7.41582, 2.097774], [5.689064, 1.930506, 2.713951], [6.956767, 4.007257, 3.343936], [5.689064, 6.146617, 3.848713], [6.956549, 0.692938, 4.481743], [4.423741, 7.336073, 14.472593], [4.421184, 3.114735, 13.481862], [3.15916, 5.176548, 13.949071], [5.689064, 6.932315, 12.354396], [4.425683, 8.995643, 11.855567], [5.689064, 3.64886, 11.413901], [4.413878, 5.672627, 10.647485], [5.689064, 7.772016, 10.023241], [4.424675, 2.369008, 9.590131], [5.689064, 4.455342, 8.933943], [4.425772, 6.503357, 8.212063], [5.689064, 1.125142, 7.744803], [4.414838, 3.172641, 7.263999], [6.952473, 4.913978, 5.673404], [5.689064, 6.976029, 6.141006], [5.689064, 2.733704, 5.16466]]}}, {"cell": "Σ9(221) tilt boundary with one Be", "site": "interstitial, with like sites only 2.52 Å apart, 8 neighbours at 2.08–2.27 Å and the next at 3.13", "energy_from_the_grain_eV": -0.105, "k_mesh": [4, 4, 2], "energy_eV": -636685.7594720307, "stress_GPa": [[0.5268, -0.0, -0.0], [-0.0, -1.0738, 0.0489], [-0.0, 0.0489, -1.7992]], "total_site_moment_bohr_magnetons": 0.0, "start_made_by": "relaxation in the learned potential PET-OMat", "start_angstrom": {"symbols": ["Cu", "Cu", "Cu", "Cu", "Cu", "Cu", "Cu", "Cu", "Cu", "Cu", "Cu", "Cu", "Cu", "Cu", "Cu", "Cu", "Cu", "Cu", "Cu", "Cu", "Cu", "Cu", "Cu", "Cu", "Cu", "Cu", "Cu", "Cu", "Cu", "Cu", "Cu", "Cu", "Cu", "Cu", "Cu", "Cu", "Cu", "Cu", "Cu", "Cu", "Cu", "Cu", "Cu", "Cu", "Cu", "Cu", "Cu", "Cu", "Cu", "Cu", "Cu", "Cu", "Cu", "Cu", "Cu", "Cu", "Cu", "Cu", "Cu", "Cu", "Cu", "Cu", "Cu", "Cu", "Cu", "Cu", "Cu", "Cu", "Cu", "Cu", "Cu", "Cu", "Cu", "Cu", "Cu", "Cu", "Cu", "Cu", "Cu", "Cu", "Cu", "Cu", "Cu", "Cu", "Cu", "Cu", "Cu", "Cu", "Cu", "Cu", "Cu", "Cu", "Cu", "Cu", "Cu", "Cu", "Be"], "cell": [[7.587539, 0.0, 0.0], [0.0, 7.587539, 0.0], [0.0, 2.402721, 19.598203]], "positions": [[5.679823, 9.374899, 15.149867], [6.946677, 3.922283, 15.792695], [5.680724, 6.056656, 16.299296], [6.94393, 8.13847, 16.915637], [5.681032, 2.651966, 17.536456], [6.947238, 4.786939, 18.109899], [5.68201, 6.879743, 18.693506], [6.94335, 8.981072, 19.312238], [0.620933, 1.114321, 0.305459], [1.877686, 3.223495, 0.890495], [0.620933, 5.321337, 1.505614], [1.889753, 7.440701, 2.07562], [0.620933, 1.966813, 2.691991], [1.87859, 4.0511, 3.308135], [0.620933, 6.181469, 3.853031], [1.888143, 0.737176, 4.455094], [6.945387, 7.335913, 14.468722], [6.945965, 3.097269, 13.508313], [5.68047, 5.149821, 13.971242], [0.620933, 6.906106, 12.36913], [6.944487, 8.956502, 11.914882], [0.620933, 3.619456, 11.45711], [6.952206, 5.631599, 10.681958], [0.620933, 7.733499, 10.042908], [6.95241, 2.347908, 9.656], [0.620933, 4.405818, 8.933123], [6.947036, 6.439798, 8.200727], [0.620933, 1.098352, 7.801859], [6.935348, 3.122742, 7.253336], [1.886036, 4.946498, 5.711461], [0.620933, 7.020491, 6.135955], [0.620933, 2.789099, 5.135655], [0.620933, 9.375192, 15.156485], [1.882729, 3.922283, 15.792695], [0.620933, 6.058966, 16.30023], [1.885476, 8.13847, 16.915637], [0.620933, 2.653049, 17.548491], [1.882168, 4.786939, 18.109899], [0.620933, 6.8887, 18.702117], [1.886055, 8.981072, 19.312238], [3.146592, 1.115275, 0.27972], [4.414703, 3.219404, 0.876558], [3.145218, 5.303033, 1.483745], [4.414703, 7.405514, 1.990794], [3.139252, 1.975701, 2.642781], [4.414703, 4.049535, 3.282339], [3.139634, 6.143677, 3.829164], [4.414703, 0.648654, 4.249015], [1.884018, 7.335913, 14.468722], [1.88344, 3.097269, 13.508313], [0.620933, 5.158196, 13.957666], [3.146463, 6.886128, 12.386107], [1.884919, 8.956502, 11.914882], [3.147217, 3.615867, 11.458868], [1.877199, 5.631599, 10.681958], [3.149146, 7.711215, 10.101569], [1.876995, 2.347908, 9.656], [3.14363, 4.419958, 8.962916], [1.882369, 6.439798, 8.200727], [3.104955, 1.081187, 7.915407], [1.894057, 3.122742, 7.253336], [4.414703, 4.953244, 5.689271], [3.143543, 7.039395, 6.125368], [3.149756, 2.801245, 5.096424], [3.149582, 9.374899, 15.149867], [4.414703, 3.920374, 15.791783], [3.148681, 6.056656, 16.299296], [4.414703, 8.133348, 16.902877], [3.148373, 2.651966, 17.536456], [4.414703, 4.785378, 18.102852], [3.147395, 6.879743, 18.693506], [4.414703, 8.966786, 19.277104], [5.682814, 1.115275, 0.27972], [6.95172, 3.223495, 0.890495], [5.684188, 5.303033, 1.483745], [6.939653, 7.440701, 2.07562], [5.690154, 1.975701, 2.642781], [6.950815, 4.0511, 3.308135], [5.689772, 6.143677, 3.829164], [6.941263, 0.737176, 4.455094], [4.414703, 7.334369, 14.466515], [4.414703, 3.101497, 13.507371], [3.148935, 5.149821, 13.971242], [5.682942, 6.886128, 12.386107], [4.414703, 8.94804, 11.935146], [5.682188, 3.615867, 11.458868], [4.414703, 5.625689, 10.691642], [5.680259, 7.711215, 10.101569], [4.414703, 2.341722, 9.673204], [5.685775, 4.419958, 8.962916], [4.414703, 6.444071, 8.201464], [5.72445, 1.081187, 7.915407], [4.414703, 3.183887, 7.297357], [6.94337, 4.946498, 5.711461], [5.685862, 7.039395, 6.125368], [5.679649, 2.801245, 5.096424], [4.414703, 1.319057, 6.211975]]}, "relaxed_by_dft_angstrom": {"symbols": ["Cu", "Cu", "Cu", "Cu", "Cu", "Cu", "Cu", "Cu", "Cu", "Cu", "Cu", "Cu", "Cu", "Cu", "Cu", "Cu", "Cu", "Cu", "Cu", "Cu", "Cu", "Cu", "Cu", "Cu", "Cu", "Cu", "Cu", "Cu", "Cu", "Cu", "Cu", "Cu", "Cu", "Cu", "Cu", "Cu", "Cu", "Cu", "Cu", "Cu", "Cu", "Cu", "Cu", "Cu", "Cu", "Cu", "Cu", "Cu", "Cu", "Cu", "Cu", "Cu", "Cu", "Cu", "Cu", "Cu", "Cu", "Cu", "Cu", "Cu", "Cu", "Cu", "Cu", "Cu", "Cu", "Cu", "Cu", "Cu", "Cu", "Cu", "Cu", "Cu", "Cu", "Cu", "Cu", "Cu", "Cu", "Cu", "Cu", "Cu", "Cu", "Cu", "Cu", "Cu", "Cu", "Cu", "Cu", "Cu", "Cu", "Cu", "Cu", "Cu", "Cu", "Cu", "Cu", "Cu", "Be"], "cell": [[7.587539, 0.0, 0.0], [0.0, 7.587539, 0.0], [0.0, 2.402721, 19.598203]], "positions": [[5.679725, 9.381265, 15.148855], [6.946897, 3.924607, 15.791698], [5.681176, 6.057442, 16.300648], [6.943267, 8.143685, 16.915687], [5.680907, 2.654851, 17.532462], [6.947233, 4.788812, 18.112463], [5.682276, 6.880046, 18.691478], [6.942928, 8.983387, 19.312868], [0.620933, 1.112806, 0.305692], [1.877092, 3.221244, 0.893522], [0.620933, 5.321888, 1.501336], [1.890252, 7.440314, 2.077478], [0.620933, 1.96086, 2.696784], [1.877274, 4.05183, 3.303007], [0.620933, 6.182839, 3.852092], [1.890247, 0.727633, 4.46056], [6.945515, 7.336697, 14.478933], [6.947109, 3.105576, 13.505484], [5.680399, 5.15545, 13.976433], [0.620933, 6.914047, 12.375453], [6.944528, 8.963723, 11.910246], [0.620933, 3.617233, 11.447783], [6.951744, 5.635874, 10.687353], [0.620933, 7.735609, 10.049542], [6.952122, 2.345113, 9.652975], [0.620933, 4.405967, 8.943391], [6.94764, 6.441768, 8.215214], [0.620933, 1.0924, 7.808113], [6.937415, 3.12325, 7.255785], [1.885237, 4.935718, 5.693914], [0.620933, 7.006635, 6.143326], [0.620933, 2.786036, 5.130547], [0.620933, 9.381505, 15.157918], [1.882509, 3.924607, 15.791698], [0.620933, 6.061172, 16.305441], [1.886138, 8.143685, 16.915687], [0.620933, 2.655361, 17.546971], [1.882172, 4.788812, 18.112463], [0.620933, 6.890757, 18.701421], [1.886477, 8.983387, 19.312868], [3.147076, 1.114185, 0.277333], [4.414703, 3.215925, 0.87631], [3.146597, 5.300699, 1.478414], [4.414703, 7.403871, 1.985861], [3.138823, 1.97128, 2.643539], [4.414703, 4.046171, 3.277927], [3.139275, 6.141047, 3.824936], [4.414703, 0.637794, 4.243656], [1.88389, 7.336697, 14.478933], [1.882297, 3.105576, 13.505484], [0.620933, 5.16598, 13.968903], [3.14543, 6.895122, 12.39041], [1.884877, 8.963723, 11.910246], [3.146187, 3.613781, 11.448372], [1.877661, 5.635874, 10.687353], [3.148958, 7.714191, 10.103193], [1.877283, 2.345113, 9.652975], [3.142112, 4.420118, 8.971563], [1.881765, 6.441768, 8.215214], [3.103822, 1.078146, 7.915658], [1.89199, 3.12325, 7.255785], [4.414703, 4.944873, 5.66874], [3.144044, 7.021247, 6.132129], [3.148395, 2.797942, 5.089539], [3.14968, 9.381265, 15.148855], [4.414703, 3.92204, 15.786484], [3.148229, 6.057442, 16.300648], [4.414703, 8.136858, 16.899931], [3.148498, 2.654851, 17.532462], [4.414703, 4.786452, 18.101281], [3.14713, 6.880046, 18.691478], [4.414703, 8.96759, 19.272328], [5.682329, 1.114185, 0.277333], [6.952314, 3.221244, 0.893522], [5.682809, 5.300699, 1.478414], [6.939154, 7.440314, 2.077478], [5.690582, 1.97128, 2.643539], [6.952131, 4.05183, 3.303007], [5.69013, 6.141047, 3.824936], [6.939158, 0.727633, 4.46056], [4.414703, 7.334019, 14.473697], [4.414703, 3.107496, 13.500644], [3.149006, 5.15545, 13.976433], [5.683975, 6.895122, 12.39041], [4.414703, 8.955293, 11.924472], [5.683219, 3.613781, 11.448372], [4.414703, 5.629508, 10.69792], [5.680447, 7.714191, 10.103193], [4.414703, 2.340159, 9.666718], [5.687293, 4.420118, 8.971563], [4.414703, 6.443306, 8.215732], [5.725583, 1.078146, 7.915658], [4.414703, 3.193235, 7.299902], [6.944169, 4.935718, 5.693914], [5.685361, 7.021247, 6.132129], [5.681011, 2.797942, 5.089539], [4.414703, 1.31412, 6.208768]]}}, {"cell": "clean Σ5(100) twist boundary", "dft_version": "0.2.0", "k_mesh": [4, 4, 2], "energy_eV": -663116.5369925527, "stress_GPa": [[1.9178, -0.0, -0.0], [-0.0, 1.9178, -0.0], [-0.0, -0.0, 0.3681]], "total_site_moment_bohr_magnetons": 0.0, "start_made_by": "relaxation in the learned potential PET-OMat", "start_angstrom": {"symbols": ["Cu", "Cu", "Cu", "Cu", "Cu", "Cu", "Cu", "Cu", "Cu", "Cu", "Cu", "Cu", "Cu", "Cu", "Cu", "Cu", "Cu", "Cu", "Cu", "Cu", "Cu", "Cu", "Cu", "Cu", "Cu", "Cu", "Cu", "Cu", "Cu", "Cu", "Cu", "Cu", "Cu", "Cu", "Cu", "Cu", "Cu", "Cu", "Cu", "Cu", "Cu", "Cu", "Cu", "Cu", "Cu", "Cu", "Cu", "Cu", "Cu", "Cu", "Cu", "Cu", "Cu", "Cu", "Cu", "Cu", "Cu", "Cu", "Cu", "Cu", "Cu", "Cu", "Cu", "Cu", "Cu", "Cu", "Cu", "Cu", "Cu", "Cu", "Cu", "Cu", "Cu", "Cu", "Cu", "Cu", "Cu", "Cu", "Cu", "Cu", "Cu", "Cu", "Cu", "Cu", "Cu", "Cu", "Cu", "Cu", "Cu", "Cu", "Cu", "Cu", "Cu", "Cu", "Cu", "Cu", "Cu", "Cu", "Cu", "Cu"], "cell": [[7.587539, -2.52918, 0.0], [2.52918, 7.587539, 0.0], [0.0, 0.0, 18.470154]], "positions": [[7.261656, 2.404228, 14.941692], [2.287667, 2.34322, 14.941692], [2.275986, 4.945088, 14.718425], [9.851844, 5.017777, 14.941692], [7.407034, -0.10159, 14.941692], [8.618643, 3.662441, 16.676034], [3.520868, 3.698556, 16.676034], [6.051698, 1.131611, 16.676034], [1.011396, 1.151319, 16.74681], [8.616992, 1.171027, 16.676034], [9.851674, 4.936952, 0.010568], [7.326209, -0.10142, 0.010568], [7.342481, 2.404058, 0.010568], [2.287837, 2.424045, 0.010568], [2.275986, 4.945088, 0.010568], [1.011396, 1.151319, 1.74448], [8.616992, 1.171027, 1.815255], [8.618643, 3.662441, 1.815255], [3.520868, 3.698556, 1.815255], [6.051698, 1.131611, 1.815255], [2.287667, 2.34322, 3.549598], [2.275986, 4.945088, 3.772865], [4.793484, 2.488598, 3.549598], [7.407034, -0.10159, 3.549598], [7.261656, 2.404228, 3.549598], [8.144241, 2.110033, 12.784675], [2.581862, 3.225805, 12.784675], [9.557648, 4.135192, 12.784675], [6.524449, 0.192605, 12.784675], [1.011396, 1.151319, 13.007942], [2.275986, 4.945088, 10.979556], [4.32593, 3.430202, 11.050332], [6.320052, 1.936674, 11.050332], [8.348638, 0.365964, 11.050332], [7.81358, 3.930795, 11.050332], [6.58921, 0.144246, 9.245645], [1.011396, 1.151319, 9.245645], [8.07948, 2.158392, 9.245645], [2.533503, 3.161043, 9.245645], [9.606008, 4.199954, 9.245645], [8.348638, 0.365964, 7.440958], [2.755221, 1.401616, 7.440958], [2.275986, 4.945088, 7.511734], [4.32593, 3.430202, 7.440958], [6.320052, 1.936674, 7.440958], [2.581862, 3.225805, 5.706615], [9.557648, 4.135192, 5.706615], [6.524449, 0.192605, 5.706615], [1.011396, 1.151319, 5.483348], [8.144241, 2.110033, 5.706615], [2.203297, -0.124952, 14.941692], [7.346026, 4.872399, 14.941692], [4.805165, -0.113271, 14.718425], [4.793484, 2.488598, 14.941692], [4.877854, 4.956769, 14.941692], [3.560284, 1.133261, 16.676034], [6.050047, -1.359803, 16.676034], [3.522518, 6.18997, 16.676034], [6.069755, 3.680498, 16.74681], [6.087813, 6.229386, 16.676034], [4.793315, 2.407773, 0.010568], [4.797029, 4.956939, 0.010568], [2.284122, -0.125121, 0.010568], [7.346196, 4.953224, 0.010568], [4.805165, -0.113271, 0.010568], [6.069755, 3.680498, 1.74448], [6.087813, 6.229386, 1.815255], [3.560284, 1.133261, 1.815255], [6.050047, -1.359803, 1.815255], [3.522518, 6.18997, 1.815255], [7.346026, 4.872399, 3.549598], [4.805165, -0.113271, 3.772865], [9.851844, 5.017777, 3.549598], [4.877854, 4.956769, 3.549598], [2.203297, -0.124952, 3.549598], [3.085882, -0.419147, 12.784675], [7.640221, 5.754985, 12.784675], [4.499289, 1.606012, 12.784675], [3.995269, 5.250964, 12.784675], [6.069755, 3.680498, 13.007942], [4.805165, -0.113271, 10.979556], [6.85511, -1.628157, 11.050332], [3.790872, 6.995033, 11.050332], [5.819459, 5.424323, 11.050332], [2.755221, 1.401616, 11.050332], [4.060031, 5.202605, 9.245645], [6.069755, 3.680498, 9.245645], [3.021121, -0.370788, 9.245645], [7.591862, 5.690223, 9.245645], [4.547649, 1.670774, 9.245645], [5.819459, 5.424323, 7.440958], [7.81358, 3.930795, 7.440958], [4.805165, -0.113271, 7.511734], [6.85511, -1.628157, 7.440958], [3.790872, 6.995033, 7.440958], [7.640221, 5.754985, 5.706615], [4.499289, 1.606012, 5.706615], [3.995269, 5.250964, 5.706615], [6.069755, 3.680498, 5.483348], [3.085882, -0.419147, 5.706615]]}, "relaxed_by_dft_angstrom": {"symbols": ["Cu", "Cu", "Cu", "Cu", "Cu", "Cu", "Cu", "Cu", "Cu", "Cu", "Cu", "Cu", "Cu", "Cu", "Cu", "Cu", "Cu", "Cu", "Cu", "Cu", "Cu", "Cu", "Cu", "Cu", "Cu", "Cu", "Cu", "Cu", "Cu", "Cu", "Cu", "Cu", "Cu", "Cu", "Cu", "Cu", "Cu", "Cu", "Cu", "Cu", "Cu", "Cu", "Cu", "Cu", "Cu", "Cu", "Cu", "Cu", "Cu", "Cu", "Cu", "Cu", "Cu", "Cu", "Cu", "Cu", "Cu", "Cu", "Cu", "Cu", "Cu", "Cu", "Cu", "Cu", "Cu", "Cu", "Cu", "Cu", "Cu", "Cu", "Cu", "Cu", "Cu", "Cu", "Cu", "Cu", "Cu", "Cu", "Cu", "Cu", "Cu", "Cu", "Cu", "Cu", "Cu", "Cu", "Cu", "Cu", "Cu", "Cu", "Cu", "Cu", "Cu", "Cu", "Cu", "Cu", "Cu", "Cu", "Cu", "Cu"], "cell": [[7.587539, -2.52918, 0.0], [2.52918, 7.587539, 0.0], [0.0, 0.0, 18.470154]], "positions": [[7.261656, 2.404228, 14.941692], [2.287667, 2.34322, 14.941692], [2.275986, 4.945088, 14.718425], [9.851844, 5.017777, 14.941692], [7.407034, -0.10159, 14.941692], [8.618643, 3.662441, 16.676035], [3.520868, 3.698556, 16.676035], [6.051698, 1.131611, 16.676035], [1.011396, 1.151319, 16.74681], [8.616992, 1.171027, 16.676035], [9.851674, 4.936952, 0.010568], [7.326209, -0.10142, 0.010568], [7.342481, 2.404058, 0.010568], [2.287836, 2.424045, 0.010568], [2.275986, 4.945088, 0.010568], [1.011396, 1.151319, 1.744479], [8.616992, 1.171027, 1.815255], [8.618643, 3.662441, 1.815255], [3.520868, 3.698556, 1.815255], [6.051698, 1.131611, 1.815255], [2.287667, 2.34322, 3.549598], [2.275986, 4.945088, 3.772865], [4.793484, 2.488598, 3.549598], [7.407034, -0.10159, 3.549598], [7.261656, 2.404228, 3.549598], [8.144241, 2.110032, 12.784675], [2.581862, 3.225805, 12.784675], [9.557649, 4.135192, 12.784675], [6.524449, 0.192605, 12.784675], [1.011396, 1.151319, 13.007942], [2.275986, 4.945088, 10.979556], [4.32593, 3.430202, 11.050332], [6.320052, 1.936674, 11.050332], [8.348638, 0.365964, 11.050332], [7.81358, 3.930795, 11.050332], [6.58921, 0.144246, 9.245645], [1.011396, 1.151319, 9.245645], [8.07948, 2.158392, 9.245645], [2.533503, 3.161043, 9.245645], [9.606008, 4.199954, 9.245645], [8.348638, 0.365964, 7.440958], [2.755221, 1.401616, 7.440958], [2.275986, 4.945088, 7.511733], [4.32593, 3.430202, 7.440958], [6.320052, 1.936674, 7.440958], [2.581862, 3.225805, 5.706615], [9.557649, 4.135192, 5.706615], [6.524449, 0.192605, 5.706615], [1.011396, 1.151319, 5.483348], [8.144241, 2.110032, 5.706615], [2.203297, -0.124952, 14.941692], [7.346026, 4.872399, 14.941692], [4.805165, -0.113271, 14.718425], [4.793484, 2.488598, 14.941692], [4.877854, 4.956769, 14.941692], [3.560283, 1.133261, 16.676035], [6.050047, -1.359803, 16.676035], [3.522518, 6.18997, 16.676035], [6.069755, 3.680498, 16.74681], [6.087813, 6.229386, 16.676035], [4.793315, 2.407773, 0.010568], [4.797029, 4.956939, 0.010568], [2.284122, -0.125122, 0.010568], [7.346196, 4.953224, 0.010568], [4.805165, -0.113271, 0.010568], [6.069755, 3.680498, 1.744479], [6.087813, 6.229386, 1.815255], [3.560283, 1.133261, 1.815255], [6.050047, -1.359803, 1.815255], [3.522518, 6.18997, 1.815255], [7.346026, 4.872399, 3.549598], [4.805165, -0.113271, 3.772865], [9.851844, 5.017777, 3.549598], [4.877854, 4.956769, 3.549598], [2.203297, -0.124952, 3.549598], [3.085882, -0.419147, 12.784675], [7.640221, 5.754985, 12.784675], [4.499289, 1.606012, 12.784675], [3.995269, 5.250964, 12.784675], [6.069755, 3.680498, 13.007942], [4.805165, -0.113271, 10.979556], [6.85511, -1.628158, 11.050332], [3.790872, 6.995033, 11.050332], [5.819459, 5.424323, 11.050332], [2.755221, 1.401616, 11.050332], [4.060031, 5.202605, 9.245645], [6.069755, 3.680498, 9.245645], [3.02112, -0.370788, 9.245645], [7.591862, 5.690223, 9.245645], [4.547648, 1.670774, 9.245645], [5.819459, 5.424323, 7.440958], [7.81358, 3.930795, 7.440958], [4.805165, -0.113271, 7.511733], [6.85511, -1.628158, 7.440958], [3.790872, 6.995033, 7.440958], [7.640221, 5.754985, 5.706615], [4.499289, 1.606012, 5.706615], [3.995269, 5.250964, 5.706615], [6.069755, 3.680498, 5.483348], [3.085882, -0.419147, 5.706615]]}}, {"cell": "Σ5(100) twist boundary with one Be", "site": "interstitial, with like sites only 2.44 Å apart, 10 neighbours at 2.13–2.71 Å and the next at 3.72", "energy_from_the_grain_eV": -0.186, "k_mesh": [4, 4, 2], "energy_eV": -663210.0261789947, "stress_GPa": [[0.855, -0.0041, -0.2255], [-0.0041, 0.8442, -0.6766], [-0.2255, -0.6766, -0.097]], "total_site_moment_bohr_magnetons": 0.0, "start_made_by": "relaxation in the learned potential PET-OMat", "start_angstrom": {"symbols": ["Cu", "Cu", "Cu", "Cu", "Cu", "Cu", "Cu", "Cu", "Cu", "Cu", "Cu", "Cu", "Cu", "Cu", "Cu", "Cu", "Cu", "Cu", "Cu", "Cu", "Cu", "Cu", "Cu", "Cu", "Cu", "Cu", "Cu", "Cu", "Cu", "Cu", "Cu", "Cu", "Cu", "Cu", "Cu", "Cu", "Cu", "Cu", "Cu", "Cu", "Cu", "Cu", "Cu", "Cu", "Cu", "Cu", "Cu", "Cu", "Cu", "Cu", "Cu", "Cu", "Cu", "Cu", "Cu", "Cu", "Cu", "Cu", "Cu", "Cu", "Cu", "Cu", "Cu", "Cu", "Cu", "Cu", "Cu", "Cu", "Cu", "Cu", "Cu", "Cu", "Cu", "Cu", "Cu", "Cu", "Cu", "Cu", "Cu", "Cu", "Cu", "Cu", "Cu", "Cu", "Cu", "Cu", "Cu", "Cu", "Cu", "Cu", "Cu", "Cu", "Cu", "Cu", "Cu", "Cu", "Cu", "Cu", "Cu", "Cu", "Be"], "cell": [[7.587539, -2.52918, 0.0], [2.52918, 7.587539, 0.0], [0.0, 0.0, 18.470154]], "positions": [[7.185657, 2.191276, 14.897402], [2.252048, 2.199857, 14.915416], [2.224602, 4.852546, 14.76607], [9.802211, 4.835637, 15.002519], [7.327943, -0.32195, 14.970903], [8.541161, 3.46745, 16.683158], [3.447249, 3.511295, 16.704298], [6.003957, 0.946656, 16.706595], [0.970625, 0.969386, 16.748849], [8.551594, 0.981955, 16.666592], [9.789437, 4.735679, 0.012634], [7.280342, -0.30233, 0.03455], [7.287469, 2.193934, 0.029242], [2.210321, 2.230148, 0.0314], [2.193695, 4.733297, 0.030875], [0.966448, 0.930929, 1.773768], [8.548737, 0.937381, 1.929838], [8.526026, 3.445496, 1.815361], [3.452686, 3.483817, 1.806034], [5.989767, 0.932357, 1.796347], [2.345174, 2.057534, 3.614197], [2.253387, 4.848477, 3.743315], [4.756575, 2.274699, 3.504025], [7.169765, -0.457113, 3.512822], [7.156047, 2.210389, 3.623901], [8.212317, 2.331173, 12.784945], [2.638517, 3.359265, 12.840432], [9.626359, 4.308082, 12.753328], [6.590552, 0.405964, 12.858445], [1.024947, 1.253581, 12.989778], [2.351662, 5.112495, 11.006999], [4.372813, 3.621618, 11.073588], [6.391965, 2.11068, 11.049252], [8.408895, 0.553858, 11.089255], [7.875172, 4.117155, 11.052684], [6.670407, 0.34275, 9.256451], [1.071771, 1.367525, 9.254818], [8.162464, 2.344037, 9.251143], [2.586961, 3.360068, 9.254293], [9.676115, 4.395712, 9.273059], [8.433354, 0.591232, 7.355855], [2.828652, 1.611714, 7.479659], [2.371394, 5.145767, 7.511925], [4.396628, 3.647257, 7.493746], [6.389192, 2.130633, 7.489346], [2.798412, 3.417248, 5.671496], [9.655358, 4.386675, 5.793731], [6.555397, 0.408439, 5.661792], [1.050417, 1.239565, 5.542378], [8.166873, 2.53421, 5.772871], [2.127407, -0.333594, 14.899877], [7.313494, 4.725178, 14.915309], [4.756781, -0.205236, 14.767485], [4.741164, 2.306146, 15.002379], [4.79648, 4.736197, 14.970265], [3.482073, 0.949397, 16.682259], [5.986638, -1.548448, 16.703164], [3.465798, 6.004484, 16.702953], [6.02843, 3.4887, 16.741617], [6.024257, 6.043864, 16.655419], [4.732534, 2.217453, 0.011644], [4.739035, 4.756611, 0.007805], [2.222226, -0.323899, 0.007019], [7.266819, 4.747138, -0.001916], [4.732994, -0.313507, 0.002634], [6.023498, 3.489642, 1.756032], [6.003868, 6.02111, 1.830951], [3.485741, 0.914596, 1.791947], [5.948603, -1.594494, 1.762733], [3.467602, 5.979028, 1.788173], [7.299176, 4.729359, 3.601303], [4.678069, -0.226841, 3.728095], [9.778254, 4.755363, 3.491962], [4.787729, 4.695559, 3.548039], [2.102339, -0.415373, 3.628123], [3.152259, -0.196466, 12.785582], [7.701661, 5.889679, 12.840538], [4.566037, 1.780763, 12.753468], [4.058876, 5.46081, 12.85597], [6.08536, 3.780499, 12.988362], [4.886317, 0.062361, 11.01423], [6.909252, -1.428278, 11.072689], [3.855921, 7.174852, 11.052894], [5.87906, 5.608273, 11.100428], [2.807815, 1.592993, 11.05155], [4.128913, 5.396163, 9.278674], [6.131292, 3.881388, 9.283059], [3.094054, -0.178331, 9.277888], [7.651145, 5.900116, 9.287609], [4.612348, 1.856896, 9.274049], [5.876401, 5.638709, 7.454742], [7.872372, 4.176812, 7.52296], [4.881806, 0.064567, 7.529661], [6.910316, -1.401634, 7.470332], [3.872637, 7.194134, 7.49752], [7.687698, 5.894925, 5.68439], [4.597234, 1.796675, 5.781668], [4.087889, 5.541274, 5.65757], [6.035353, 3.84501, 5.557599], [3.16964, -0.158706, 5.737654], [8.495902, 0.762687, 4.642847]]}, "relaxed_by_dft_angstrom": {"symbols": ["Cu", "Cu", "Cu", "Cu", "Cu", "Cu", "Cu", "Cu", "Cu", "Cu", "Cu", "Cu", "Cu", "Cu", "Cu", "Cu", "Cu", "Cu", "Cu", "Cu", "Cu", "Cu", "Cu", "Cu", "Cu", "Cu", "Cu", "Cu", "Cu", "Cu", "Cu", "Cu", "Cu", "Cu", "Cu", "Cu", "Cu", "Cu", "Cu", "Cu", "Cu", "Cu", "Cu", "Cu", "Cu", "Cu", "Cu", "Cu", "Cu", "Cu", "Cu", "Cu", "Cu", "Cu", "Cu", "Cu", "Cu", "Cu", "Cu", "Cu", "Cu", "Cu", "Cu", "Cu", "Cu", "Cu", "Cu", "Cu", "Cu", "Cu", "Cu", "Cu", "Cu", "Cu", "Cu", "Cu", "Cu", "Cu", "Cu", "Cu", "Cu", "Cu", "Cu", "Cu", "Cu", "Cu", "Cu", "Cu", "Cu", "Cu", "Cu", "Cu", "Cu", "Cu", "Cu", "Cu", "Cu", "Cu", "Cu", "Cu", "Be"], "cell": [[7.587539, -2.52918, 0.0], [2.52918, 7.587539, 0.0], [0.0, 0.0, 18.470154]], "positions": [[7.186827, 2.190294, 14.896754], [2.251371, 2.201561, 14.91817], [2.222566, 4.847553, 14.766451], [9.803939, 4.834745, 15.001818], [7.324598, -0.323689, 14.973037], [8.540798, 3.467668, 16.683492], [3.449633, 3.510179, 16.70698], [6.003147, 0.947516, 16.709504], [0.969537, 0.967765, 16.751927], [8.552102, 0.980212, 16.664108], [9.787756, 4.733594, 0.013994], [7.281426, -0.2986, 0.036065], [7.291806, 2.19266, 0.031595], [2.209181, 2.230763, 0.033167], [2.192712, 4.730726, 0.032766], [0.96547, 0.928655, 1.769746], [8.548986, 0.936591, 1.939819], [8.526097, 3.446467, 1.818713], [3.455693, 3.485212, 1.805131], [5.987906, 0.933159, 1.794703], [2.346316, 2.058327, 3.60744], [2.258071, 4.85046, 3.742617], [4.754454, 2.272426, 3.503077], [7.164586, -0.461407, 3.50987], [7.149872, 2.214041, 3.62312], [8.210685, 2.334571, 12.78281], [2.636953, 3.358308, 12.837677], [9.628277, 4.307758, 12.754029], [6.592078, 0.406047, 12.859093], [1.026313, 1.258797, 12.989396], [2.351764, 5.114445, 11.00392], [4.370826, 3.622859, 11.073586], [6.390801, 2.110478, 11.046343], [8.410347, 0.554948, 11.091739], [7.877732, 4.11567, 11.050403], [6.674642, 0.341167, 9.254098], [1.072527, 1.370171, 9.252927], [8.161094, 2.340402, 9.249628], [2.585681, 3.36026, 9.252526], [9.676021, 4.398389, 9.271699], [8.434027, 0.591714, 7.345874], [2.83022, 1.608794, 7.480562], [2.371976, 5.148173, 7.515947], [4.397077, 3.650127, 7.496489], [6.387222, 2.131108, 7.49099], [2.79885, 3.415928, 5.678253], [9.656739, 4.384206, 5.793631], [6.548265, 0.409223, 5.662574], [1.052974, 1.235168, 5.543076], [8.165306, 2.540753, 5.775823], [2.127959, -0.334577, 14.899817], [7.313456, 4.726062, 14.917801], [4.755386, -0.210198, 14.770786], [4.741696, 2.303425, 15.002422], [4.794279, 4.732992, 14.970754], [3.479738, 0.949596, 16.682261], [5.989576, -1.548796, 16.705444], [3.463671, 6.003234, 16.702992], [6.028607, 3.485331, 16.743232], [6.023908, 6.041014, 16.654353], [4.72998, 2.216438, 0.01336], [4.739814, 4.758467, 0.00484], [2.223686, -0.326411, 0.004752], [7.266648, 4.746728, -0.004612], [4.731493, -0.315025, -7.4e-05], [6.022639, 3.490319, 1.75078], [6.004055, 6.018703, 1.831537], [3.484378, 0.912031, 1.789204], [5.948777, -1.595203, 1.75681], [3.469206, 5.97866, 1.785582], [7.300458, 4.733292, 3.598673], [4.674448, -0.231347, 3.723191], [9.78084, 4.75651, 3.492062], [4.789782, 4.692813, 3.548807], [2.10194, -0.415947, 3.627115], [3.152421, -0.192582, 12.785093], [7.7011, 5.888994, 12.838046], [4.568095, 1.782622, 12.753425], [4.059907, 5.461265, 12.85603], [6.087221, 3.785305, 12.985061], [4.88848, 0.06495, 11.012615], [6.908831, -1.428234, 11.072355], [3.854969, 7.177128, 11.052855], [5.880491, 5.610762, 11.101494], [2.810392, 1.592456, 11.048867], [4.131588, 5.397296, 9.280941], [6.131003, 3.883503, 9.285767], [3.093563, -0.180283, 9.280853], [7.651254, 5.900547, 9.290305], [4.610914, 1.85924, 9.272333], [5.877995, 5.640523, 7.454156], [7.872936, 4.177275, 7.528883], [4.880712, 0.06454, 7.534913], [6.90979, -1.402453, 7.46698], [3.874142, 7.193467, 7.500111], [7.686364, 5.891009, 5.687021], [4.596901, 1.799766, 5.782616], [4.087913, 5.541973, 5.658578], [6.03516, 3.850787, 5.562502], [3.172931, -0.157741, 5.736886], [8.493341, 0.763541, 4.642847]]}}, {"cell": "Σ5(100) twist boundary with one Be", "site": "in place of one Cu, 0.4 Å from site 1, with like sites only 2.35 Å apart, 9 neighbours at 2.28–2.39 Å and the next at 3.13", "energy_from_the_grain_eV": -0.125, "k_mesh": [4, 4, 2], "energy_eV": -656578.7300341637, "stress_GPa": [[2.4978, 0.0085, 0.1719], [0.0085, 2.4953, 0.4885], [0.1719, 0.4885, 0.8383]], "total_site_moment_bohr_magnetons": 0.0, "start_made_by": "relaxation in the learned potential PET-OMat", "start_angstrom": {"symbols": ["Cu", "Cu", "Cu", "Cu", "Cu", "Cu", "Cu", "Cu", "Cu", "Cu", "Cu", "Cu", "Cu", "Cu", "Cu", "Cu", "Cu", "Cu", "Cu", "Cu", "Cu", "Cu", "Cu", "Cu", "Cu", "Cu", "Cu", "Cu", "Cu", "Cu", "Cu", "Cu", "Cu", "Cu", "Cu", "Cu", "Cu", "Cu", "Cu", "Cu", "Cu", "Cu", "Cu", "Cu", "Cu", "Cu", "Cu", "Cu", "Cu", "Cu", "Cu", "Cu", "Cu", "Be", "Cu", "Cu", "Cu", "Cu", "Cu", "Cu", "Cu", "Cu", "Cu", "Cu", "Cu", "Cu", "Cu", "Cu", "Cu", "Cu", "Cu", "Cu", "Cu", "Cu", "Cu", "Cu", "Cu", "Cu", "Cu", "Cu", "Cu", "Cu", "Cu", "Cu", "Cu", "Cu", "Cu", "Cu", "Cu", "Cu", "Cu", "Cu", "Cu", "Cu", "Cu", "Cu", "Cu", "Cu", "Cu", "Cu"], "cell": [[7.587539, -2.52918, 0.0], [2.52918, 7.587539, 0.0], [0.0, 0.0, 18.470154]], "positions": [[6.978148, 2.203836, 14.801683], [2.449518, 2.11658, 14.835], [2.195567, 4.862352, 14.747315], [9.855942, 4.853766, 14.984593], [7.416362, -0.286611, 14.938593], [8.556845, 3.486695, 16.647366], [3.478258, 3.47535, 16.683898], [6.048403, 0.955639, 16.704018], [1.034988, 0.983103, 16.707858], [8.594037, 1.008571, 16.615566], [9.835913, 4.767334, -0.018143], [7.326289, -0.283119, -0.002162], [7.334807, 2.228009, 0.007215], [2.255223, 2.246837, 0.009156], [2.24161, 4.767945, -0.001605], [1.01247, 0.982748, 1.750063], [8.602153, 1.001416, 1.835984], [8.590613, 3.501572, 1.812272], [3.495074, 3.52735, 1.801198], [6.045323, 0.958593, 1.788878], [2.304855, 2.198191, 3.600743], [2.248913, 4.863398, 3.747232], [4.802183, 2.320523, 3.498238], [7.369303, -0.293952, 3.536455], [7.236673, 2.213967, 3.583259], [8.169907, 2.342601, 12.768954], [2.577067, 3.403562, 12.811902], [9.566703, 4.321633, 12.746125], [6.559909, 0.406023, 12.844088], [1.009968, 1.250485, 12.976021], [2.322183, 5.126942, 10.997381], [4.347532, 3.628192, 11.095129], [6.329005, 2.116561, 11.063013], [8.369704, 0.549798, 11.076951], [7.835913, 4.125831, 11.021863], [6.611387, 0.326927, 9.260649], [1.037059, 1.342755, 9.263907], [8.107697, 2.330914, 9.259125], [2.559456, 3.346931, 9.264123], [9.632224, 4.383749, 9.253905], [8.362462, 0.540085, 7.434849], [2.77093, 1.58193, 7.467574], [2.313118, 5.110014, 7.514977], [4.33644, 3.617027, 7.438573], [6.340296, 2.101974, 7.461033], [2.583119, 3.359593, 5.68971], [9.569109, 4.304664, 5.753432], [6.548169, 0.394543, 5.646697], [1.003483, 1.242214, 5.516713], [8.171637, 2.32048, 5.736921], [2.171309, -0.428921, 14.890843], [7.344282, 4.729379, 14.879957], [4.803129, -0.101374, 14.752576], [4.748714, 2.226286, 15.249199], [4.783582, 4.531387, 14.901787], [3.52993, 0.915839, 16.691326], [6.021745, -1.526596, 16.662629], [3.500502, 5.97684, 16.672249], [6.046029, 3.481097, 16.725031], [6.051177, 6.00397, 16.622243], [4.773225, 2.226294, 0.016533], [4.781494, 4.770282, 0.004067], [2.26266, -0.318251, 6.5e-05], [7.321979, 4.775427, -0.006252], [4.778983, -0.310545, 0.006512], [6.075298, 3.517549, 1.747802], [6.072077, 6.052813, 1.832031], [3.527673, 0.958892, 1.810694], [6.032126, -1.535151, 1.800238], [3.507558, 6.021943, 1.790157], [7.360458, 4.732446, 3.601799], [4.781274, -0.19793, 3.744805], [9.859576, 4.854004, 3.511964], [4.836275, 4.760785, 3.534524], [2.1781, -0.320899, 3.582942], [3.154557, -0.132451, 12.787356], [7.663501, 5.928521, 12.821733], [4.564277, 1.899441, 13.024413], [4.037543, 5.511911, 12.872412], [6.117508, 3.867849, 12.910811], [4.848798, 0.107956, 11.030286], [6.864434, -1.428867, 11.060359], [3.827259, 7.187009, 11.049302], [5.841455, 5.643859, 11.081087], [2.818328, 1.615066, 11.081756], [4.091765, 5.386253, 9.260182], [6.079453, 3.869509, 9.2623], [3.058484, -0.178066, 9.265921], [7.60522, 5.890146, 9.26052], [4.571732, 1.858475, 9.256268], [5.832863, 5.602206, 7.434959], [7.825839, 4.109802, 7.47712], [4.840981, 0.057001, 7.508041], [6.865859, -1.441171, 7.44595], [3.815918, 7.161506, 7.464335], [7.645748, 5.886978, 5.692964], [4.510344, 1.777881, 5.740713], [4.01839, 5.453847, 5.646263], [6.062643, 3.774282, 5.516116], [3.115829, -0.210487, 5.732736]]}, "relaxed_by_dft_angstrom": {"symbols": ["Cu", "Cu", "Cu", "Cu", "Cu", "Cu", "Cu", "Cu", "Cu", "Cu", "Cu", "Cu", "Cu", "Cu", "Cu", "Cu", "Cu", "Cu", "Cu", "Cu", "Cu", "Cu", "Cu", "Cu", "Cu", "Cu", "Cu", "Cu", "Cu", "Cu", "Cu", "Cu", "Cu", "Cu", "Cu", "Cu", "Cu", "Cu", "Cu", "Cu", "Cu", "Cu", "Cu", "Cu", "Cu", "Cu", "Cu", "Cu", "Cu", "Cu", "Cu", "Cu", "Cu", "Be", "Cu", "Cu", "Cu", "Cu", "Cu", "Cu", "Cu", "Cu", "Cu", "Cu", "Cu", "Cu", "Cu", "Cu", "Cu", "Cu", "Cu", "Cu", "Cu", "Cu", "Cu", "Cu", "Cu", "Cu", "Cu", "Cu", "Cu", "Cu", "Cu", "Cu", "Cu", "Cu", "Cu", "Cu", "Cu", "Cu", "Cu", "Cu", "Cu", "Cu", "Cu", "Cu", "Cu", "Cu", "Cu", "Cu"], "cell": [[7.587539, -2.52918, 0.0], [2.52918, 7.587539, 0.0], [0.0, 0.0, 18.470154]], "positions": [[7.01038, 2.199722, 14.815187], [2.441624, 2.129707, 14.840291], [2.200058, 4.858424, 14.745324], [9.852749, 4.851065, 14.984907], [7.408441, -0.293981, 14.944623], [8.556226, 3.484146, 16.648267], [3.480092, 3.482, 16.686677], [6.046709, 0.956439, 16.707229], [1.03374, 0.980836, 16.712865], [8.595639, 1.003696, 16.614352], [9.831285, 4.766344, -0.017139], [7.326585, -0.28182, -0.001807], [7.334361, 2.225631, 0.005946], [2.256108, 2.248022, 0.007769], [2.239103, 4.768233, -0.000678], [1.010123, 0.981504, 1.747318], [8.600165, 0.999637, 1.835195], [8.587685, 3.500105, 1.813846], [3.495633, 3.527998, 1.798177], [6.041991, 0.958744, 1.786447], [2.299657, 2.202838, 3.5965], [2.248552, 4.859387, 3.746586], [4.798968, 2.319797, 3.499803], [7.365017, -0.295256, 3.533364], [7.234897, 2.213211, 3.584354], [8.169962, 2.342425, 12.766024], [2.57725, 3.399315, 12.806883], [9.569183, 4.319422, 12.746783], [6.56195, 0.405102, 12.848165], [1.009283, 1.256146, 12.975598], [2.322311, 5.12664, 10.991629], [4.346047, 3.626954, 11.090158], [6.328405, 2.115287, 11.061634], [8.36985, 0.549659, 11.077224], [7.834827, 4.122235, 11.022606], [6.61423, 0.327867, 9.260577], [1.036412, 1.3419, 9.263853], [8.1074, 2.32936, 9.259047], [2.559676, 3.344788, 9.262383], [9.631139, 4.385131, 9.254342], [8.365204, 0.541706, 7.433226], [2.772935, 1.579929, 7.469704], [2.313949, 5.109876, 7.518075], [4.336845, 3.618352, 7.439038], [6.34242, 2.103341, 7.46209], [2.585066, 3.356712, 5.691787], [9.574964, 4.304393, 5.755465], [6.55249, 0.39428, 5.646895], [1.005505, 1.245942, 5.517189], [8.173439, 2.324497, 5.736429], [2.167693, -0.416687, 14.891711], [7.344419, 4.732226, 14.884936], [4.797775, -0.100267, 14.751127], [4.757566, 2.239717, 15.236548], [4.790819, 4.562035, 14.915309], [3.528368, 0.922265, 16.692557], [6.022337, -1.525405, 16.665998], [3.499263, 5.980687, 16.675929], [6.047388, 3.48418, 16.730079], [6.052108, 6.01117, 16.623352], [4.770197, 2.226987, 0.01533], [4.781977, 4.771754, 0.002929], [2.262736, -0.319577, 0.000943], [7.322192, 4.776608, -0.005466], [4.776989, -0.309256, 0.005612], [6.07388, 3.515302, 1.744695], [6.06982, 6.051321, 1.832367], [3.52405, 0.958991, 1.810296], [6.031433, -1.535606, 1.797938], [3.505189, 6.022747, 1.789004], [7.355808, 4.735889, 3.599522], [4.78022, -0.203103, 3.741799], [9.85646, 4.853058, 3.513168], [4.831795, 4.760061, 3.531404], [2.175903, -0.320284, 3.585227], [3.148433, -0.139518, 12.785773], [7.658635, 5.923398, 12.821607], [4.557702, 1.884509, 12.997924], [4.038893, 5.502704, 12.869474], [6.11014, 3.857919, 12.922256], [4.849148, 0.105379, 11.028088], [6.862094, -1.429841, 11.06116], [3.825827, 7.184642, 11.047173], [5.843023, 5.639577, 11.082654], [2.816419, 1.609422, 11.075153], [4.094307, 5.386737, 9.258633], [6.079697, 3.869775, 9.26169], [3.059506, -0.182442, 9.2648], [7.60754, 5.889356, 9.26203], [4.571712, 1.858419, 9.254222], [5.837341, 5.603282, 7.433255], [7.828654, 4.110436, 7.479899], [4.843586, 0.056658, 7.511066], [6.868044, -1.439967, 7.446965], [3.817834, 7.160971, 7.465738], [7.650071, 5.885959, 5.694552], [4.515643, 1.777658, 5.742532], [4.022482, 5.451851, 5.647464], [6.063279, 3.778677, 5.516642], [3.118906, -0.208519, 5.732642]]}}, {"cell": "Σ5(100) twist boundary with one Be", "site": "interstitial, with like sites only 2.25 Å apart, 9 neighbours at 2.09–2.43 Å and the next at 3.08", "energy_from_the_grain_eV": -0.0, "k_mesh": [4, 4, 2], "energy_eV": -663209.8365433587, "stress_GPa": [[0.6215, -0.1639, 0.1318], [-0.1639, 0.5163, 0.3968], [0.1318, 0.3968, -0.2795]], "total_site_moment_bohr_magnetons": 0.0, "start_made_by": "relaxation in the learned potential PET-OMat", "start_angstrom": {"symbols": ["Cu", "Cu", "Cu", "Cu", "Cu", "Cu", "Cu", "Cu", "Cu", "Cu", "Cu", "Cu", "Cu", "Cu", "Cu", "Cu", "Cu", "Cu", "Cu", "Cu", "Cu", "Cu", "Cu", "Cu", "Cu", "Cu", "Cu", "Cu", "Cu", "Cu", "Cu", "Cu", "Cu", "Cu", "Cu", "Cu", "Cu", "Cu", "Cu", "Cu", "Cu", "Cu", "Cu", "Cu", "Cu", "Cu", "Cu", "Cu", "Cu", "Cu", "Cu", "Cu", "Cu", "Cu", "Cu", "Cu", "Cu", "Cu", "Cu", "Cu", "Cu", "Cu", "Cu", "Cu", "Cu", "Cu", "Cu", "Cu", "Cu", "Cu", "Cu", "Cu", "Cu", "Cu", "Cu", "Cu", "Cu", "Cu", "Cu", "Cu", "Cu", "Cu", "Cu", "Cu", "Cu", "Cu", "Cu", "Cu", "Cu", "Cu", "Cu", "Cu", "Cu", "Cu", "Cu", "Cu", "Cu", "Cu", "Cu", "Cu", "Be"], "cell": [[7.587539, -2.52918, 0.0], [2.52918, 7.587539, 0.0], [0.0, 0.0, 18.470154]], "positions": [[7.262125, 2.298781, 14.936217], [2.19099, 2.265356, 14.935572], [2.271499, 4.875184, 14.726175], [9.796465, 4.892355, 14.985169], [7.316686, -0.225656, 14.961827], [8.563235, 3.549287, 16.687134], [3.497037, 3.554789, 16.641072], [6.011755, 1.05897, 16.693324], [0.973872, 1.02944, 16.739376], [8.578368, 1.059162, 16.670459], [9.810448, 4.824122, 0.014733], [7.293491, -0.202896, 0.007768], [7.301063, 2.302617, 0.005568], [2.246244, 2.316448, -0.002699], [2.231342, 4.825374, 0.005062], [0.988891, 1.050619, 1.735637], [8.575558, 1.073815, 1.819041], [8.56693, 3.557206, 1.810191], [3.472749, 3.596006, 1.79746], [6.012525, 1.037553, 1.790705], [2.258097, 2.270435, 3.558664], [2.254333, 4.913383, 3.748652], [4.754907, 2.398273, 3.511676], [7.35442, -0.228045, 3.505223], [7.208802, 2.281045, 3.578044], [8.277441, 2.23818, 12.766687], [2.645075, 3.218171, 12.773259], [9.773495, 4.142518, 12.747047], [6.250931, 0.903835, 13.10776], [0.887002, 1.296548, 12.97401], [2.329316, 5.047318, 10.92313], [4.371684, 3.635445, 10.849346], [6.434083, 2.086087, 10.968712], [8.372587, 0.486234, 11.047853], [7.910406, 4.122475, 11.097489], [6.647242, 0.255066, 9.250982], [1.082727, 1.261811, 9.22219], [8.156707, 2.285525, 9.204197], [2.573967, 3.291962, 9.172086], [9.67281, 4.324858, 9.228138], [8.407884, 0.473101, 7.396695], [2.832794, 1.522755, 7.432849], [2.351435, 5.066744, 7.471076], [4.398133, 3.562446, 7.428603], [6.397211, 2.047324, 7.435592], [2.661123, 3.320526, 5.662613], [9.63698, 4.242521, 5.706081], [6.596972, 0.338112, 5.648848], [1.036363, 1.224365, 5.473921], [8.214799, 2.252959, 5.703919], [2.094562, -0.320499, 14.890588], [7.329235, 4.767002, 14.920199], [4.781007, -0.205146, 14.944448], [4.726976, 2.316932, 14.704755], [4.813542, 4.772279, 14.937692], [3.492675, 1.040303, 16.657387], [6.010515, -1.481227, 16.728388], [3.470427, 6.057388, 16.690132], [6.015758, 3.547109, 16.705435], [6.015472, 6.095886, 16.67895], [4.746413, 2.306234, 0.006404], [4.754357, 4.8356, 0.000525], [2.240844, -0.236917, 0.002371], [7.285875, 4.839463, 0.004198], [4.74746, -0.210628, -0.007563], [6.040153, 3.577589, 1.743038], [6.042072, 6.133311, 1.814493], [3.508364, 1.031417, 1.811581], [5.996796, -1.457554, 1.781183], [3.486508, 6.088947, 1.794562], [7.315132, 4.796707, 3.54988], [4.780691, -0.145104, 3.736828], [9.810142, 4.930006, 3.495903], [4.82839, 4.833441, 3.515945], [2.14721, -0.245309, 3.577129], [3.59891, -1.49213, 13.25021], [8.485994, 6.091233, 13.169078], [3.30478, 0.823335, 13.202508], [4.02986, 5.176423, 12.724145], [6.159934, 3.64481, 12.949938], [4.848321, -0.020922, 11.226775], [6.946104, -1.520259, 10.997016], [3.965496, 7.12497, 11.103537], [5.893431, 5.545093, 10.965557], [2.839294, 1.571833, 10.954858], [4.12412, 5.39181, 9.173782], [6.180771, 3.828899, 9.187885], [3.132834, -0.235951, 9.240984], [7.673582, 5.847432, 9.25449], [4.643753, 1.765287, 9.23557], [5.903354, 5.561885, 7.399516], [7.887498, 4.068711, 7.414533], [4.896046, -0.004932, 7.479311], [6.912066, -1.503411, 7.417393], [3.864958, 7.133376, 7.414478], [7.719265, 5.853847, 5.642951], [4.581568, 1.72015, 5.726125], [4.076433, 5.396117, 5.66297], [6.101656, 3.750659, 5.482453], [3.162641, -0.264639, 5.698043], [4.651481, 2.142063, 12.311951]]}, "relaxed_by_dft_angstrom": {"symbols": ["Cu", "Cu", "Cu", "Cu", "Cu", "Cu", "Cu", "Cu", "Cu", "Cu", "Cu", "Cu", "Cu", "Cu", "Cu", "Cu", "Cu", "Cu", "Cu", "Cu", "Cu", "Cu", "Cu", "Cu", "Cu", "Cu", "Cu", "Cu", "Cu", "Cu", "Cu", "Cu", "Cu", "Cu", "Cu", "Cu", "Cu", "Cu", "Cu", "Cu", "Cu", "Cu", "Cu", "Cu", "Cu", "Cu", "Cu", "Cu", "Cu", "Cu", "Cu", "Cu", "Cu", "Cu", "Cu", "Cu", "Cu", "Cu", "Cu", "Cu", "Cu", "Cu", "Cu", "Cu", "Cu", "Cu", "Cu", "Cu", "Cu", "Cu", "Cu", "Cu", "Cu", "Cu", "Cu", "Cu", "Cu", "Cu", "Cu", "Cu", "Cu", "Cu", "Cu", "Cu", "Cu", "Cu", "Cu", "Cu", "Cu", "Cu", "Cu", "Cu", "Cu", "Cu", "Cu", "Cu", "Cu", "Cu", "Cu", "Cu", "Be"], "cell": [[7.587539, -2.52918, 0.0], [2.52918, 7.587539, 0.0], [0.0, 0.0, 18.470154]], "positions": [[7.26564, 2.303568, 14.933627], [2.191808, 2.268462, 14.93513], [2.267966, 4.875074, 14.728036], [9.801909, 4.894718, 14.978629], [7.317662, -0.226558, 14.964158], [8.564514, 3.550978, 16.688106], [3.497506, 3.558433, 16.644372], [6.013797, 1.06128, 16.692444], [0.973678, 1.030345, 16.74453], [8.578125, 1.060826, 16.670801], [9.810131, 4.822805, 0.016669], [7.294324, -0.19982, 0.007236], [7.302608, 2.301903, 0.007919], [2.246044, 2.318786, -0.000252], [2.230742, 4.824582, 0.009248], [0.988154, 1.050452, 1.733494], [8.57521, 1.070872, 1.821874], [8.566305, 3.555558, 1.811727], [3.475007, 3.596699, 1.797489], [6.011677, 1.036538, 1.788431], [2.259645, 2.273926, 3.557686], [2.253714, 4.908787, 3.748263], [4.757046, 2.397548, 3.510989], [7.350491, -0.231874, 3.503391], [7.209684, 2.278043, 3.578774], [8.277279, 2.238823, 12.762224], [2.643147, 3.218415, 12.768963], [9.769738, 4.142241, 12.740748], [6.24545, 0.910279, 13.118951], [0.892254, 1.290829, 12.972854], [2.327695, 5.045379, 10.914129], [4.371827, 3.642271, 10.840765], [6.438701, 2.086101, 10.96885], [8.373441, 0.485618, 11.046007], [7.910849, 4.116936, 11.08756], [6.646209, 0.253746, 9.251519], [1.080644, 1.262409, 9.218016], [8.154119, 2.284395, 9.202083], [2.571926, 3.286823, 9.172862], [9.67369, 4.327797, 9.227218], [8.405027, 0.475614, 7.398642], [2.835511, 1.518836, 7.432813], [2.351495, 5.067515, 7.474487], [4.395485, 3.559024, 7.432965], [6.393056, 2.045779, 7.43507], [2.656084, 3.318345, 5.668861], [9.640773, 4.241939, 5.705402], [6.597233, 0.339078, 5.645554], [1.039164, 1.229352, 5.474487], [8.212783, 2.255862, 5.705991], [2.105497, -0.314677, 14.910198], [7.328054, 4.775581, 14.929371], [4.781804, -0.208718, 14.951961], [4.731209, 2.317468, 14.719635], [4.81296, 4.776772, 14.935636], [3.49158, 1.043695, 16.65822], [6.016283, -1.481804, 16.730353], [3.468309, 6.057688, 16.694251], [6.015752, 3.546094, 16.706517], [6.016509, 6.092071, 16.68111], [4.744638, 2.306115, 0.005704], [4.754466, 4.836951, 0.002628], [2.241789, -0.238246, 0.001961], [7.286974, 4.836493, 0.002381], [4.747324, -0.210835, -0.010968], [6.039579, 3.576356, 1.741179], [6.042874, 6.13136, 1.813082], [3.50661, 1.031545, 1.809933], [5.996757, -1.459412, 1.777093], [3.486439, 6.089516, 1.795225], [7.31433, 4.795768, 3.547752], [4.778323, -0.147574, 3.734093], [9.809668, 4.928754, 3.496595], [4.828546, 4.834508, 3.516695], [2.148188, -0.243391, 3.575562], [3.595407, -1.490151, 13.253225], [8.485028, 6.095029, 13.171791], [3.30878, 0.822285, 13.215528], [4.027706, 5.174006, 12.719623], [6.159369, 3.648825, 12.951639], [4.851415, -0.017622, 11.217872], [6.945817, -1.521193, 10.999786], [3.955158, 7.115879, 11.086196], [5.896408, 5.544385, 10.968886], [2.830234, 1.568013, 10.959757], [4.129155, 5.392114, 9.167901], [6.181871, 3.829349, 9.1851], [3.13365, -0.237496, 9.239852], [7.674003, 5.8459, 9.251052], [4.641524, 1.765007, 9.242424], [5.906299, 5.563031, 7.396459], [7.891518, 4.068311, 7.415848], [4.897499, -0.002908, 7.477159], [6.911065, -1.502122, 7.412077], [3.865147, 7.134002, 7.412633], [7.719259, 5.85173, 5.641471], [4.579923, 1.720702, 5.722736], [4.07671, 5.390788, 5.665246], [6.103603, 3.752642, 5.486612], [3.161234, -0.266269, 5.696118], [4.646515, 2.141776, 12.30269]]}}], "run_times": ["r²SCAN equation of state in the DFT code (1 atoms): 16 s on 16 vCPUs (Intel Xeon).", "vibrations with the learned potential PET-OMat (108 atoms): 66 s on 16 vCPUs (Intel Xeon).", "search for sites, and vibrations, with the learned potential PET-OMat, 4 runs (88 to 108 atoms): 95 to 351 s each on 16 vCPUs (AMD EPYC, Intel Xeon).", "r²SCAN relaxation, 14 runs (88 to 108 atoms): 35 to 614 s each on 16 vCPUs (AMD EPYC, Intel Xeon).", "search for the boundary's structure with the learned potential PET-OMat, 3 runs (88 to 100 atoms): 44 to 54 s each on 16 vCPUs (Intel Xeon)."]}